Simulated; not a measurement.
{"series": "Quadrupole couplings: single H atoms in oxygen vacancies in amorphous InGaZnO₄ (cooled at 3 K/ps)", "what_changes": "the site", "about": "These values are gathered from the members' own records, and the series may have further members that aren't given here. A pair of members is compared in the methods that have both. The methods disagree on it if two put it in opposite orders, each by more than any stated margin, and it's otherwise too close to tell if one is within that margin. Signs are counted likewise. A percentage is null where the mean size is within the margin. Agreement between methods doesn't show that they're right.", "quantities": [{"quantity": "the size of ⁷¹Ga's C_Q at the nearest metal to an H on metal at charge −1 (with two electrons trapped on metals), in MHz", "methods_and_checks": ["Plane-wave PAW DFT in VASP 6.6.1, with the potentials In_d, Ga_d_GW, Zn, O and H, at 450 eV, in a periodic amorphous cell of about 72 metal atoms, made self-consistent at the one k-point (¼, ¼, ¼). Each run begins with a rough one in PBEsol, which in a charged cell gives a BRMIX warning, as it starts from neutral atoms. Every run is a single point at a structure that r²SCAN relaxed in our DFT code, in a cell that a learned potential had quenched. A defect's structure is a minimum from a search about one site. It needn't be the lowest there, nor its charge the stable one. The cell has one defect for about 100 O, and a uniform background cancels any charge. Its O are matched to the perfect film's by the least movement, which also names any vacant site, and a distance from the defect is from the nearest of that site and its H. r²SCAN and LAK are meta-GGAs, and HSE06 is a screened hybrid. A quadrupole coupling, as NMR sees it, is C_Q = eQV_zz/h, where V_zz is the largest principal value in size of the electric field gradient at the nucleus, with the atoms at rest and no spin. η is that tensor's asymmetry, from 0 to 1, and near 1 the sign of C_Q means little. Q is 2.85783 for ²H, −25.58 for ¹⁷O, 772 for ¹¹⁵In, 107 for ⁷¹Ga and 122 for ⁶⁷Zn, in mb (Pyykkö, Mol. Phys. 116, 1328, 2018), the last good to 8%. The cores are frozen, so their polarisation is left out. The atoms described are any H, any hydroxyl's O, the nearest metal to any H on metal and, where electrons are trapped, the nearby metal or pair of metals whose spheres gain most s electrons in r²SCAN. Beside an H, those must also match the metals that hold the electrons in our DFT code. If that leaves no O or no metal, the most changed one is added, which is that within 4 Å whose 1s level the defect moves most, up or down. In, Ga and Zn count as bonded to O within 2.65, 2.35 and 2.5 Å, and to H within 2.45, 2.2 and 2.25, and H to O within 1.3. Against PySCF's r²SCAN with all electrons in 11 small molecules, the gradients at In, Ga and Zn were on average 10 to 12% too small with the usual potentials, and 2 to 4% with semicore ones, which free the next s and p shells. With either they were about 4% too small at O, and 3% too large at H. In four cells of amorphous InGaZnO₄, semicore potentials raised In's by 10%, Ga's by 9% and Zn's by 4%. No value here is corrected for that. In five defects' cells with the usual potentials, a cutoff of 600 eV or four k-points moved an element's in r²SCAN by under 1% on average. No larger cell was tried, and no second code has repeated a film. Against seven measured couplings of Zn, Ga and O in crystalline oxides and hydroxides, r²SCAN's median miss was 20%, which misses our bar of 15%, LAK's 20% and HSE06's 18%. r²SCAN's were 20 to 26% too small at three Ga, 43% at the one Zn, and up to 17% too large at three O. With semicore potentials, which we tried afterwards, its median miss was 18%. We found none at In or H, or in a film."], "members": [{"member": "cell 1, site 100, Ga 45 (3 O and 1 H)", "note": "Its form is shallow in r²SCAN, and may ionise in a larger cell. Its form lies over another that a wider search found at its site. Its form is of a sort that in HSE06 is almost never as stable as charge +1, except in Ga-rich films with no In.", "r²SCAN": 31.0, "LAK": 31.1, "HSE06": 31.4}, {"member": "cell 1, site 100, from a later search, Ga 24 (3 O and 1 H)", "note": "Its form is of a sort that in HSE06 is almost never as stable as charge +1, except in Ga-rich films with no In.", "r²SCAN": 27.3, "LAK": 27.4, "HSE06": 27.8}, {"member": "cell 1, site 120, Ga 40 (3 O and 1 H)", "note": "Its form is shallow in r²SCAN, and may ionise in a larger cell. Its form lies over another that a wider search found at its site. Its form is of a sort that in HSE06 is almost never as stable as charge +1, except in Ga-rich films with no In.", "r²SCAN": 28.2, "LAK": 28.2, "HSE06": 29.0}, {"member": "cell 1, site 140, Ga 41 (3 O and 1 H)", "note": "Its form leaves a lasting rearrangement of the film. Its form lies over another that a wider search found at its site. Its form is of a sort that in HSE06 is almost never as stable as charge +1, except in Ga-rich films with no In.", "r²SCAN": 12.2, "LAK": 12.2, "HSE06": 12.5}, {"member": "cell 2, site 154, Ga 42 (3 O and 1 H)", "note": "Its form lies over another that a wider search found at its site. Its form is of a sort that in HSE06 is almost never as stable as charge +1, except in Ga-rich films with no In.", "r²SCAN": 18.6, "LAK": 18.6, "HSE06": 19.2}, {"member": "cell 3, site 85, Ga 40 (3 O and 1 H)", "note": "Its form is shallow in r²SCAN, and may ionise in a larger cell. Its form lies over another that a wider search found at its site. Its form is of a sort that in HSE06 is almost never as stable as charge +1, except in Ga-rich films with no In.", "r²SCAN": 20.2, "LAK": 20.4, "HSE06": 20.9}, {"member": "cell 4, site 151, Ga 41 (3 O and 1 H)", "note": "Its form is shallow in r²SCAN, and may ionise in a larger cell. Its form lies over another that a wider search found at its site. Its form is of a sort that in HSE06 is almost never as stable as charge +1, except in Ga-rich films with no In.", "r²SCAN": 22.2, "LAK": 22.3, "HSE06": 22.7}], "agreement": {"margin": 0.2, "all methods": {"on_each_member's_sign": {"agree": 7, "disagree": 0}, "on_each_pair's_order": {"agree": 21, "disagree": 0}}, "LAK against r²SCAN": {"on_each_member's_sign": {"agree": 7, "disagree": 0}, "on_each_pair's_order": {"agree": 21, "disagree": 0}, "mean_difference": 0.0714, "mean_absolute_difference_as_percent_of_the_mean_size": 0.3, "mean_absolute_difference_in_changes_between_members_as_percent_of_their_mean_size": 1.1}, "HSE06 against r²SCAN": {"on_each_member's_sign": {"agree": 7, "disagree": 0}, "on_each_pair's_order": {"agree": 21, "disagree": 0}, "mean_difference": 0.543, "mean_absolute_difference_as_percent_of_the_mean_size": 2.4, "mean_absolute_difference_in_changes_between_members_as_percent_of_their_mean_size": 2.7}}}, {"quantity": "the size of ⁷¹Ga's C_Q at a metal with a share of the trapped electrons at charge −1 (with two electrons trapped on metals), in MHz", "methods_and_checks": ["Plane-wave PAW DFT in VASP 6.6.1, with the potentials In_d, Ga_d_GW, Zn, O and H, at 450 eV, in a periodic amorphous cell of about 72 metal atoms, made self-consistent at the one k-point (¼, ¼, ¼). Each run begins with a rough one in PBEsol, which in a charged cell gives a BRMIX warning, as it starts from neutral atoms. Every run is a single point at a structure that r²SCAN relaxed in our DFT code, in a cell that a learned potential had quenched. A defect's structure is a minimum from a search about one site. It needn't be the lowest there, nor its charge the stable one. The cell has one defect for about 100 O, and a uniform background cancels any charge. Its O are matched to the perfect film's by the least movement, which also names any vacant site, and a distance from the defect is from the nearest of that site and its H. r²SCAN and LAK are meta-GGAs, and HSE06 is a screened hybrid. A quadrupole coupling, as NMR sees it, is C_Q = eQV_zz/h, where V_zz is the largest principal value in size of the electric field gradient at the nucleus, with the atoms at rest and no spin. η is that tensor's asymmetry, from 0 to 1, and near 1 the sign of C_Q means little. Q is 2.85783 for ²H, −25.58 for ¹⁷O, 772 for ¹¹⁵In, 107 for ⁷¹Ga and 122 for ⁶⁷Zn, in mb (Pyykkö, Mol. Phys. 116, 1328, 2018), the last good to 8%. The cores are frozen, so their polarisation is left out. The atoms described are any H, any hydroxyl's O, the nearest metal to any H on metal and, where electrons are trapped, the nearby metal or pair of metals whose spheres gain most s electrons in r²SCAN. Beside an H, those must also match the metals that hold the electrons in our DFT code. If that leaves no O or no metal, the most changed one is added, which is that within 4 Å whose 1s level the defect moves most, up or down. In, Ga and Zn count as bonded to O within 2.65, 2.35 and 2.5 Å, and to H within 2.45, 2.2 and 2.25, and H to O within 1.3. Against PySCF's r²SCAN with all electrons in 11 small molecules, the gradients at In, Ga and Zn were on average 10 to 12% too small with the usual potentials, and 2 to 4% with semicore ones, which free the next s and p shells. With either they were about 4% too small at O, and 3% too large at H. In four cells of amorphous InGaZnO₄, semicore potentials raised In's by 10%, Ga's by 9% and Zn's by 4%. No value here is corrected for that. In five defects' cells with the usual potentials, a cutoff of 600 eV or four k-points moved an element's in r²SCAN by under 1% on average. No larger cell was tried, and no second code has repeated a film. Against seven measured couplings of Zn, Ga and O in crystalline oxides and hydroxides, r²SCAN's median miss was 20%, which misses our bar of 15%, LAK's 20% and HSE06's 18%. r²SCAN's were 20 to 26% too small at three Ga, 43% at the one Zn, and up to 17% too large at three O. With semicore potentials, which we tried afterwards, its median miss was 18%. We found none at In or H, or in a film."], "members": [{"member": "cell 1, site 100, Ga 46 (3 O)", "note": "Its form is shallow in r²SCAN, and may ionise in a larger cell. Its form lies over another that a wider search found at its site. Its form is of a sort that in HSE06 is almost never as stable as charge +1, except in Ga-rich films with no In.", "r²SCAN": 14.7, "LAK": 16.0, "HSE06": 15.7}, {"member": "cell 1, site 100, from a later search, Ga 45 (3 O)", "note": "Its form is of a sort that in HSE06 is almost never as stable as charge +1, except in Ga-rich films with no In.", "r²SCAN": 34.8, "LAK": 36.2, "HSE06": 36.3}, {"member": "cell 1, site 100, from a later search, Ga 46 (3 O)", "note": "Its form is of a sort that in HSE06 is almost never as stable as charge +1, except in Ga-rich films with no In.", "r²SCAN": 18.5, "LAK": 19.2, "HSE06": 19.4}, {"member": "cell 1, site 120, Ga 28 (4 O)", "note": "Its form is shallow in r²SCAN, and may ionise in a larger cell. Its form lies over another that a wider search found at its site. Its form is of a sort that in HSE06 is almost never as stable as charge +1, except in Ga-rich films with no In.", "r²SCAN": 12.4, "LAK": 13.8, "HSE06": 13.6}, {"member": "cell 1, site 120, Ga 39 (3 O)", "note": "Its form is shallow in r²SCAN, and may ionise in a larger cell. Its form lies over another that a wider search found at its site. Its form is of a sort that in HSE06 is almost never as stable as charge +1, except in Ga-rich films with no In.", "r²SCAN": 19.5, "LAK": 21.1, "HSE06": 20.9}, {"member": "cell 1, site 120, from a later search, Ga 40 (3 O)", "note": "Its form lies over another that a wider search found at its site. Its form is of a sort that in HSE06 is almost never as stable as charge +1, except in Ga-rich films with no In.", "r²SCAN": 32.8, "LAK": 34.1, "HSE06": 34.2}, {"member": "cell 1, site 140, Ga 31 (2 O)", "note": "Its form leaves a lasting rearrangement of the film. Its form lies over another that a wider search found at its site. Its form is of a sort that in HSE06 is almost never as stable as charge +1, except in Ga-rich films with no In.", "r²SCAN": 50.7, "LAK": 51.9, "HSE06": 53.0}, {"member": "cell 2, site 154, Ga 31 (3 O)", "note": "Its form lies over another that a wider search found at its site. Its form is of a sort that in HSE06 is almost never as stable as charge +1, except in Ga-rich films with no In.", "r²SCAN": 22.0, "LAK": 24.1, "HSE06": 23.0}, {"member": "cell 2, site 90, Ga 35 (3 O)", "note": "Its form is shallow in r²SCAN, and may ionise in a larger cell. Its form lies over another that a wider search found at its site. Its form is of a sort that in HSE06 is almost never as stable as charge +1, except in Ga-rich films with no In.", "r²SCAN": 23.8, "LAK": 25.1, "HSE06": 24.9}, {"member": "cell 3, site 111, from a later search, Ga 26 (4 O)", "note": "Its form is shallow in r²SCAN, and may ionise in a larger cell. Its form is of a sort that in HSE06 is almost never as stable as charge +1, except in Ga-rich films with no In.", "r²SCAN": 18.4, "LAK": 20.2, "HSE06": 19.6}, {"member": "cell 3, site 72, Ga 43 (3 O)", "note": "Its form is shallow in r²SCAN, and may ionise in a larger cell. Its form lies over another that a wider search found at its site. Its form is of a sort that in HSE06 is almost never as stable as charge +1, except in Ga-rich films with no In.", "r²SCAN": 32.2, "LAK": 33.3, "HSE06": 33.5}, {"member": "cell 3, site 85, from a later search, Ga 40 (3 O)", "note": "Its form is shallow in r²SCAN, and may ionise in a larger cell. Its form is of a sort that in HSE06 is almost never as stable as charge +1, except in Ga-rich films with no In.", "r²SCAN": 20.0, "LAK": 20.9, "HSE06": 21.0}, {"member": "cell 4, site 108, Ga 37 (3 O)", "note": "Its form is of a sort that in HSE06 is almost never as stable as charge +1, except in Ga-rich films with no In.", "r²SCAN": 15.5, "LAK": 17.3, "HSE06": 15.8}, {"member": "cell 4, site 151, Ga 45 (3 O)", "note": "Its form is shallow in r²SCAN, and may ionise in a larger cell. Its form lies over another that a wider search found at its site. Its form is of a sort that in HSE06 is almost never as stable as charge +1, except in Ga-rich films with no In.", "r²SCAN": 29.5, "LAK": 31.0, "HSE06": 30.8}, {"member": "cell 4, site 151, from a later search, Ga 41 (3 O)", "note": "Its form is of a sort that in HSE06 is almost never as stable as charge +1, except in Ga-rich films with no In.", "r²SCAN": 13.1, "LAK": 14.9, "HSE06": 13.7}, {"member": "cell 4, site 151, from a later search, Ga 45 (3 O)", "note": "Its form is of a sort that in HSE06 is almost never as stable as charge +1, except in Ga-rich films with no In.", "r²SCAN": 28.0, "LAK": 29.4, "HSE06": 29.2}, {"member": "cell 4, site 88, Ga 47 (3 O)", "note": "Its form is shallow in r²SCAN, and may ionise in a larger cell. Its form lies over another that a wider search found at its site. Its form is of a sort that in HSE06 is almost never as stable as charge +1, except in Ga-rich films with no In.", "r²SCAN": 21.6, "LAK": 23.0, "HSE06": 22.4}, {"member": "cell 4, site 88, from a later search, Ga 47 (2 O and 1 H)", "note": "Its form is of a sort that in HSE06 is almost never as stable as charge +1, except in Ga-rich films with no In.", "r²SCAN": 11.3, "LAK": 11.7, "HSE06": 11.9}, {"member": "cell 5, site 127, Ga 39 (3 O)", "note": "Its form lies over another that a wider search found at its site. Its form is of a sort that in HSE06 is almost never as stable as charge +1, except in Ga-rich films with no In.", "r²SCAN": 30.9, "LAK": 31.9, "HSE06": 32.3}, {"member": "cell 5, site 91, Ga 33 (3 O)", "note": "Its form lies over another that a wider search found at its site. Its form is of a sort that in HSE06 is almost never as stable as charge +1, except in Ga-rich films with no In.", "r²SCAN": 8.8, "LAK": 9.8, "HSE06": 8.9}, {"member": "cell 6, site 148, Ga 47 (3 O)", "note": "Its form is of a sort that in HSE06 is almost never as stable as charge +1, except in Ga-rich films with no In.", "r²SCAN": 29.4, "LAK": 29.7, "HSE06": 30.0}, {"member": "cell 6, site 91, Ga 24 (3 O)", "note": "Its form leaves a lasting rearrangement of the film. Its form is of a sort that in HSE06 is almost never as stable as charge +1, except in Ga-rich films with no In.", "r²SCAN": 33.9, "LAK": 34.8, "HSE06": 34.8}, {"member": "cell 7, site 105, Ga 32 (3 O)", "note": "Its form is shallow in r²SCAN, and may ionise in a larger cell. Its form lies over another that a wider search found at its site. Its form is of a sort that in HSE06 is almost never as stable as charge +1, except in Ga-rich films with no In.", "r²SCAN": 21.2, "LAK": 23.0, "HSE06": 22.2}, {"member": "cell 8, site 93, Ga 41 (3 O)", "note": "Its form is shallow in r²SCAN, and may ionise in a larger cell. Its form is of a sort that in HSE06 is almost never as stable as charge +1, except in Ga-rich films with no In.", "r²SCAN": 13.6, "LAK": 14.6, "HSE06": 14.5}], "agreement": {"margin": 0.2, "all methods": {"on_each_member's_sign": {"agree": 24, "disagree": 0}, "on_each_pair's_order": {"agree": 269, "disagree": 1, "too_close_to_tell": 6}}, "LAK against r²SCAN": {"on_each_member's_sign": {"agree": 24, "disagree": 0}, "on_each_pair's_order": {"agree": 271, "disagree": 1, "too_close_to_tell": 4}, "mean_difference": 1.27, "mean_absolute_difference_as_percent_of_the_mean_size": 5.5, "mean_absolute_difference_in_changes_between_members_as_percent_of_their_mean_size": 4.6}, "HSE06 against r²SCAN": {"on_each_member's_sign": {"agree": 24, "disagree": 0}, "on_each_pair's_order": {"agree": 270, "disagree": 0, "too_close_to_tell": 6}, "mean_difference": 1.04, "mean_absolute_difference_as_percent_of_the_mean_size": 4.5, "mean_absolute_difference_in_changes_between_members_as_percent_of_their_mean_size": 4.4}}}, {"quantity": "the size of ²H's C_Q at an H on metal at charge −1 (with two electrons trapped on metals), in MHz", "methods_and_checks": ["Plane-wave PAW DFT in VASP 6.6.1, with the potentials In_d, Ga_d_GW, Zn, O and H, at 450 eV, in a periodic amorphous cell of about 72 metal atoms, made self-consistent at the one k-point (¼, ¼, ¼). Each run begins with a rough one in PBEsol, which in a charged cell gives a BRMIX warning, as it starts from neutral atoms. Every run is a single point at a structure that r²SCAN relaxed in our DFT code, in a cell that a learned potential had quenched. A defect's structure is a minimum from a search about one site. It needn't be the lowest there, nor its charge the stable one. The cell has one defect for about 100 O, and a uniform background cancels any charge. Its O are matched to the perfect film's by the least movement, which also names any vacant site, and a distance from the defect is from the nearest of that site and its H. r²SCAN and LAK are meta-GGAs, and HSE06 is a screened hybrid. A quadrupole coupling, as NMR sees it, is C_Q = eQV_zz/h, where V_zz is the largest principal value in size of the electric field gradient at the nucleus, with the atoms at rest and no spin. η is that tensor's asymmetry, from 0 to 1, and near 1 the sign of C_Q means little. Q is 2.85783 for ²H, −25.58 for ¹⁷O, 772 for ¹¹⁵In, 107 for ⁷¹Ga and 122 for ⁶⁷Zn, in mb (Pyykkö, Mol. Phys. 116, 1328, 2018), the last good to 8%. The cores are frozen, so their polarisation is left out. The atoms described are any H, any hydroxyl's O, the nearest metal to any H on metal and, where electrons are trapped, the nearby metal or pair of metals whose spheres gain most s electrons in r²SCAN. Beside an H, those must also match the metals that hold the electrons in our DFT code. If that leaves no O or no metal, the most changed one is added, which is that within 4 Å whose 1s level the defect moves most, up or down. In, Ga and Zn count as bonded to O within 2.65, 2.35 and 2.5 Å, and to H within 2.45, 2.2 and 2.25, and H to O within 1.3. Against PySCF's r²SCAN with all electrons in 11 small molecules, the gradients at In, Ga and Zn were on average 10 to 12% too small with the usual potentials, and 2 to 4% with semicore ones, which free the next s and p shells. With either they were about 4% too small at O, and 3% too large at H. In four cells of amorphous InGaZnO₄, semicore potentials raised In's by 10%, Ga's by 9% and Zn's by 4%. No value here is corrected for that. In five defects' cells with the usual potentials, a cutoff of 600 eV or four k-points moved an element's in r²SCAN by under 1% on average. No larger cell was tried, and no second code has repeated a film. Against seven measured couplings of Zn, Ga and O in crystalline oxides and hydroxides, r²SCAN's median miss was 20%, which misses our bar of 15%, LAK's 20% and HSE06's 18%. r²SCAN's were 20 to 26% too small at three Ga, 43% at the one Zn, and up to 17% too large at three O. With semicore potentials, which we tried afterwards, its median miss was 18%. We found none at In or H, or in a film."], "members": [{"member": "cell 1, site 100, H 167 (Ga)", "note": "Its form is shallow in r²SCAN, and may ionise in a larger cell. Its form lies over another that a wider search found at its site. Its form is of a sort that in HSE06 is almost never as stable as charge +1, except in Ga-rich films with no In.", "r²SCAN": 0.09, "LAK": 0.094, "HSE06": 0.091}, {"member": "cell 1, site 100, from a later search, H 167 (Ga)", "note": "Its form is of a sort that in HSE06 is almost never as stable as charge +1, except in Ga-rich films with no In.", "r²SCAN": 0.084, "LAK": 0.087, "HSE06": 0.085}, {"member": "cell 1, site 120, H 167 (GaZn)", "note": "Its form is shallow in r²SCAN, and may ionise in a larger cell. Its form lies over another that a wider search found at its site. Its form is of a sort that in HSE06 is almost never as stable as charge +1, except in Ga-rich films with no In.", "r²SCAN": 0.079, "LAK": 0.082, "HSE06": 0.078}, {"member": "cell 1, site 120, from a later search, H 167 (InZn)", "note": "Its form lies over another that a wider search found at its site. Its form is of a sort that in HSE06 is almost never as stable as charge +1, except in Ga-rich films with no In.", "r²SCAN": 0.03, "LAK": 0.031, "HSE06": 0.031}, {"member": "cell 1, site 140, H 167 (GaZn)", "note": "Its form leaves a lasting rearrangement of the film. Its form lies over another that a wider search found at its site. Its form is of a sort that in HSE06 is almost never as stable as charge +1, except in Ga-rich films with no In.", "r²SCAN": 0.058, "LAK": 0.06, "HSE06": 0.059}, {"member": "cell 2, site 154, H 167 (Ga)", "note": "Its form lies over another that a wider search found at its site. Its form is of a sort that in HSE06 is almost never as stable as charge +1, except in Ga-rich films with no In.", "r²SCAN": 0.089, "LAK": 0.093, "HSE06": 0.09}, {"member": "cell 2, site 90, H 167 (InZn)", "note": "Its form is shallow in r²SCAN, and may ionise in a larger cell. Its form lies over another that a wider search found at its site. Its form is of a sort that in HSE06 is almost never as stable as charge +1, except in Ga-rich films with no In.", "r²SCAN": 0.039, "LAK": 0.04, "HSE06": 0.04}, {"member": "cell 2, site 92, H 167 (InZn)", "note": "Its form lies over another that a wider search found at its site. Its form is of a sort that in HSE06 is almost never as stable as charge +1, except in Ga-rich films with no In.", "r²SCAN": 0.065, "LAK": 0.067, "HSE06": 0.067}, {"member": "cell 3, site 111, H 167 (InZn2)", "note": "Its form lies over another that a wider search found at its site. Its form is of a sort that in HSE06 is almost never as stable as charge +1, except in Ga-rich films with no In.", "r²SCAN": 0.039, "LAK": 0.04, "HSE06": 0.039}, {"member": "cell 3, site 111, from a later search, H 167 (InZn2)", "note": "Its form is shallow in r²SCAN, and may ionise in a larger cell. Its form is of a sort that in HSE06 is almost never as stable as charge +1, except in Ga-rich films with no In.", "r²SCAN": 0.054, "LAK": 0.055, "HSE06": 0.055}, {"member": "cell 3, site 72, H 167 (In2)", "note": "Its form is shallow in r²SCAN, and may ionise in a larger cell. Its form lies over another that a wider search found at its site. Its form is of a sort that in HSE06 is almost never as stable as charge +1, except in Ga-rich films with no In.", "r²SCAN": 0.057, "LAK": 0.06, "HSE06": 0.058}, {"member": "cell 3, site 85, H 167 (GaZn)", "note": "Its form is shallow in r²SCAN, and may ionise in a larger cell. Its form lies over another that a wider search found at its site. Its form is of a sort that in HSE06 is almost never as stable as charge +1, except in Ga-rich films with no In.", "r²SCAN": 0.086, "LAK": 0.089, "HSE06": 0.088}, {"member": "cell 3, site 85, from a later search, H 167 (Zn2)", "note": "Its form is shallow in r²SCAN, and may ionise in a larger cell. Its form is of a sort that in HSE06 is almost never as stable as charge +1, except in Ga-rich films with no In.", "r²SCAN": 0.064, "LAK": 0.066, "HSE06": 0.066}, {"member": "cell 4, site 108, H 167 (GaZn)", "note": "Its form is of a sort that in HSE06 is almost never as stable as charge +1, except in Ga-rich films with no In.", "r²SCAN": 0.056, "LAK": 0.058, "HSE06": 0.057}, {"member": "cell 4, site 151, H 167 (Ga)", "note": "Its form is shallow in r²SCAN, and may ionise in a larger cell. Its form lies over another that a wider search found at its site. Its form is of a sort that in HSE06 is almost never as stable as charge +1, except in Ga-rich films with no In.", "r²SCAN": 0.077, "LAK": 0.08, "HSE06": 0.077}, {"member": "cell 4, site 151, from a later search, H 167 (InZn)", "note": "Its form is of a sort that in HSE06 is almost never as stable as charge +1, except in Ga-rich films with no In.", "r²SCAN": 0.045, "LAK": 0.047, "HSE06": 0.046}, {"member": "cell 4, site 88, H 167 (In2)", "note": "Its form is shallow in r²SCAN, and may ionise in a larger cell. Its form lies over another that a wider search found at its site. Its form is of a sort that in HSE06 is almost never as stable as charge +1, except in Ga-rich films with no In.", "r²SCAN": 0.057, "LAK": 0.06, "HSE06": 0.058}, {"member": "cell 4, site 88, from a later search, H 167 (GaZn)", "note": "Its form is of a sort that in HSE06 is almost never as stable as charge +1, except in Ga-rich films with no In.", "r²SCAN": 0.101, "LAK": 0.104, "HSE06": 0.105}, {"member": "cell 5, site 112, H 167 (InZn)", "note": "Its form is of a sort that in HSE06 is almost never as stable as charge +1, except in Ga-rich films with no In.", "r²SCAN": 0.062, "LAK": 0.064, "HSE06": 0.064}, {"member": "cell 5, site 127, H 167 (In2)", "note": "Its form lies over another that a wider search found at its site. Its form is of a sort that in HSE06 is almost never as stable as charge +1, except in Ga-rich films with no In.", "r²SCAN": 0.052, "LAK": 0.054, "HSE06": 0.053}, {"member": "cell 5, site 127, from a later search, H 167 (Zn2)", "note": "Its form is shallow in r²SCAN, and may ionise in a larger cell. Its form is of a sort that in HSE06 is almost never as stable as charge +1, except in Ga-rich films with no In.", "r²SCAN": 0.071, "LAK": 0.073, "HSE06": 0.073}, {"member": "cell 5, site 91, H 167 (Zn2)", "note": "Its form lies over another that a wider search found at its site. Its form is of a sort that in HSE06 is almost never as stable as charge +1, except in Ga-rich films with no In.", "r²SCAN": 0.04, "LAK": 0.042, "HSE06": 0.042}, {"member": "cell 6, site 148, H 167 (InZn)", "note": "Its form is of a sort that in HSE06 is almost never as stable as charge +1, except in Ga-rich films with no In.", "r²SCAN": 0.062, "LAK": 0.065, "HSE06": 0.064}, {"member": "cell 6, site 88, H 167 (InZn)", "note": "Its form is shallow in r²SCAN, and may ionise in a larger cell. Its form is of a sort that in HSE06 is almost never as stable as charge +1, except in Ga-rich films with no In.", "r²SCAN": 0.056, "LAK": 0.058, "HSE06": 0.059}, {"member": "cell 6, site 91, H 167 (Zn)", "note": "Its form leaves a lasting rearrangement of the film. Its form is of a sort that in HSE06 is almost never as stable as charge +1, except in Ga-rich films with no In.", "r²SCAN": 0.061, "LAK": 0.063, "HSE06": 0.062}, {"member": "cell 7, site 105, H 167 (In)", "note": "Its form is shallow in r²SCAN, and may ionise in a larger cell. Its form lies over another that a wider search found at its site. Its form is of a sort that in HSE06 is almost never as stable as charge +1, except in Ga-rich films with no In.", "r²SCAN": 0.058, "LAK": 0.061, "HSE06": 0.059}, {"member": "cell 7, site 75, H 167 (InGa)", "note": "Its form leaves a lasting rearrangement of the film. Its form lies over another that a wider search found at its site. Its form is of a sort that in HSE06 is almost never as stable as charge +1, except in Ga-rich films with no In.", "r²SCAN": 0.052, "LAK": 0.054, "HSE06": 0.052}, {"member": "cell 8, site 166, H 167 (In2)", "note": "Its form is of a sort that in HSE06 is almost never as stable as charge +1, except in Ga-rich films with no In.", "r²SCAN": 0.052, "LAK": 0.054, "HSE06": 0.052}, {"member": "cell 8, site 93, H 167 (InZn2)", "note": "Its form is shallow in r²SCAN, and may ionise in a larger cell. Its form is of a sort that in HSE06 is almost never as stable as charge +1, except in Ga-rich films with no In.", "r²SCAN": 0.052, "LAK": 0.054, "HSE06": 0.055}], "agreement": {"margin": 0.002, "all methods": {"on_each_member's_sign": {"agree": 29, "disagree": 0}, "on_each_pair's_order": {"agree": 363, "disagree": 0, "too_close_to_tell": 43}}, "LAK against r²SCAN": {"on_each_member's_sign": {"agree": 29, "disagree": 0}, "on_each_pair's_order": {"agree": 365, "disagree": 0, "too_close_to_tell": 41}, "mean_difference": 0.00231, "mean_absolute_difference_as_percent_of_the_mean_size": 3.7, "mean_absolute_difference_in_changes_between_members_as_percent_of_their_mean_size": 4.5}, "HSE06 against r²SCAN": {"on_each_member's_sign": {"agree": 29, "disagree": 0}, "on_each_pair's_order": {"agree": 365, "disagree": 0, "too_close_to_tell": 41}, "mean_difference": 0.00128, "mean_absolute_difference_as_percent_of_the_mean_size": 2.2, "mean_absolute_difference_in_changes_between_members_as_percent_of_their_mean_size": 5.7}}}, {"quantity": "the size of ²H's C_Q at an H on metal at charge +1, in MHz", "methods_and_checks": ["Plane-wave PAW DFT in VASP 6.6.1, with the potentials In_d, Ga_d_GW, Zn, O and H, at 450 eV, in a periodic amorphous cell of about 72 metal atoms, made self-consistent at the one k-point (¼, ¼, ¼). Each run begins with a rough one in PBEsol, which in a charged cell gives a BRMIX warning, as it starts from neutral atoms. Every run is a single point at a structure that r²SCAN relaxed in our DFT code, in a cell that a learned potential had quenched. A defect's structure is a minimum from a search about one site. It needn't be the lowest there, nor its charge the stable one. The cell has one defect for about 100 O, and a uniform background cancels any charge. Its O are matched to the perfect film's by the least movement, which also names any vacant site, and a distance from the defect is from the nearest of that site and its H. r²SCAN and LAK are meta-GGAs, and HSE06 is a screened hybrid. A quadrupole coupling, as NMR sees it, is C_Q = eQV_zz/h, where V_zz is the largest principal value in size of the electric field gradient at the nucleus, with the atoms at rest and no spin. η is that tensor's asymmetry, from 0 to 1, and near 1 the sign of C_Q means little. Q is 2.85783 for ²H, −25.58 for ¹⁷O, 772 for ¹¹⁵In, 107 for ⁷¹Ga and 122 for ⁶⁷Zn, in mb (Pyykkö, Mol. Phys. 116, 1328, 2018), the last good to 8%. The cores are frozen, so their polarisation is left out. The atoms described are any H, any hydroxyl's O, the nearest metal to any H on metal and, where electrons are trapped, the nearby metal or pair of metals whose spheres gain most s electrons in r²SCAN. Beside an H, those must also match the metals that hold the electrons in our DFT code. If that leaves no O or no metal, the most changed one is added, which is that within 4 Å whose 1s level the defect moves most, up or down. In, Ga and Zn count as bonded to O within 2.65, 2.35 and 2.5 Å, and to H within 2.45, 2.2 and 2.25, and H to O within 1.3. Against PySCF's r²SCAN with all electrons in 11 small molecules, the gradients at In, Ga and Zn were on average 10 to 12% too small with the usual potentials, and 2 to 4% with semicore ones, which free the next s and p shells. With either they were about 4% too small at O, and 3% too large at H. In four cells of amorphous InGaZnO₄, semicore potentials raised In's by 10%, Ga's by 9% and Zn's by 4%. No value here is corrected for that. In five defects' cells with the usual potentials, a cutoff of 600 eV or four k-points moved an element's in r²SCAN by under 1% on average. No larger cell was tried, and no second code has repeated a film. Against seven measured couplings of Zn, Ga and O in crystalline oxides and hydroxides, r²SCAN's median miss was 20%, which misses our bar of 15%, LAK's 20% and HSE06's 18%. r²SCAN's were 20 to 26% too small at three Ga, 43% at the one Zn, and up to 17% too large at three O. With semicore potentials, which we tried afterwards, its median miss was 18%. We found none at In or H, or in a film."], "members": [{"member": "cell 1, site 100, H 167 (In)", "note": "Its form leaves a lasting rearrangement of the film.", "r²SCAN": 0.036, "LAK": 0.038, "HSE06": 0.037}, {"member": "cell 1, site 120, H 167 (InZn)", "r²SCAN": 0.05, "LAK": 0.052, "HSE06": 0.052}, {"member": "cell 1, site 140, H 167 (GaZn)", "note": "Its form leaves a lasting rearrangement of the film.", "r²SCAN": 0.071, "LAK": 0.074, "HSE06": 0.071}, {"member": "cell 2, site 154, H 167 (InGa)", "note": "Its form leaves a lasting rearrangement of the film.", "r²SCAN": 0.092, "LAK": 0.095, "HSE06": 0.094}, {"member": "cell 2, site 90, H 167 (GaZn)", "note": "Its form leaves a lasting rearrangement of the film.", "r²SCAN": 0.1, "LAK": 0.103, "HSE06": 0.102}, {"member": "cell 2, site 92, H 167 (In2)", "r²SCAN": 0.06, "LAK": 0.063, "HSE06": 0.062}, {"member": "cell 3, site 111, H 167 (GaZn2)", "note": "Its form leaves a lasting rearrangement of the film.", "r²SCAN": 0.055, "LAK": 0.057, "HSE06": 0.058}, {"member": "cell 3, site 72, H 167 (GaZn)", "r²SCAN": 0.075, "LAK": 0.077, "HSE06": 0.077}, {"member": "cell 3, site 85, H 167 (Zn2)", "r²SCAN": 0.048, "LAK": 0.05, "HSE06": 0.05}, {"member": "cell 4, site 108, H 167 (GaZn)", "note": "Its form leaves a lasting rearrangement of the film.", "r²SCAN": 0.064, "LAK": 0.066, "HSE06": 0.065}, {"member": "cell 4, site 151, H 167 (InZn)", "r²SCAN": 0.035, "LAK": 0.037, "HSE06": 0.037}, {"member": "cell 4, site 88, H 167 (InGa)", "r²SCAN": 0.065, "LAK": 0.067, "HSE06": 0.067}, {"member": "cell 5, site 112, H 167 (InZn)", "note": "Its form leaves a lasting rearrangement of the film.", "r²SCAN": 0.054, "LAK": 0.055, "HSE06": 0.056}, {"member": "cell 5, site 127, H 167 (In2Zn)", "r²SCAN": 0.037, "LAK": 0.039, "HSE06": 0.039}, {"member": "cell 5, site 91, H 167 (InZn)", "r²SCAN": 0.035, "LAK": 0.037, "HSE06": 0.037}, {"member": "cell 6, site 148, H 167 (InGaZn)", "r²SCAN": 0.056, "LAK": 0.058, "HSE06": 0.059}, {"member": "cell 6, site 88, H 167 (InZn)", "r²SCAN": 0.047, "LAK": 0.049, "HSE06": 0.05}, {"member": "cell 6, site 91, H 167 (InZn)", "r²SCAN": 0.073, "LAK": 0.075, "HSE06": 0.076}, {"member": "cell 7, site 105, H 167 (InGa)", "r²SCAN": 0.074, "LAK": 0.077, "HSE06": 0.075}, {"member": "cell 7, site 114, H 167 (In2)", "r²SCAN": 0.049, "LAK": 0.051, "HSE06": 0.051}, {"member": "cell 7, site 75, H 167 (In3)", "r²SCAN": 0.028, "LAK": 0.029, "HSE06": 0.029}, {"member": "cell 8, site 156, H 167 (InZn)", "r²SCAN": 0.059, "LAK": 0.06, "HSE06": 0.062}, {"member": "cell 8, site 166, H 167 (In2)", "r²SCAN": 0.059, "LAK": 0.061, "HSE06": 0.06}, {"member": "cell 8, site 93, H 167 (GaZn)", "r²SCAN": 0.05, "LAK": 0.051, "HSE06": 0.052}], "agreement": {"margin": 0.002, "all methods": {"on_each_member's_sign": {"agree": 24, "disagree": 0}, "on_each_pair's_order": {"agree": 246, "disagree": 0, "too_close_to_tell": 30}}, "LAK against r²SCAN": {"on_each_member's_sign": {"agree": 24, "disagree": 0}, "on_each_pair's_order": {"agree": 249, "disagree": 0, "too_close_to_tell": 27}, "mean_difference": 0.00204, "mean_absolute_difference_as_percent_of_the_mean_size": 3.6, "mean_absolute_difference_in_changes_between_members_as_percent_of_their_mean_size": 3.1}, "HSE06 against r²SCAN": {"on_each_member's_sign": {"agree": 24, "disagree": 0}, "on_each_pair's_order": {"agree": 247, "disagree": 0, "too_close_to_tell": 29}, "mean_difference": 0.00192, "mean_absolute_difference_as_percent_of_the_mean_size": 3.4, "mean_absolute_difference_in_changes_between_members_as_percent_of_their_mean_size": 4.1}}}, {"quantity": "the size of ¹¹⁵In's C_Q at a metal with a share of the trapped electrons at charge −1 (with two electrons trapped on metals), in MHz", "methods_and_checks": ["Plane-wave PAW DFT in VASP 6.6.1, with the potentials In_d, Ga_d_GW, Zn, O and H, at 450 eV, in a periodic amorphous cell of about 72 metal atoms, made self-consistent at the one k-point (¼, ¼, ¼). Each run begins with a rough one in PBEsol, which in a charged cell gives a BRMIX warning, as it starts from neutral atoms. Every run is a single point at a structure that r²SCAN relaxed in our DFT code, in a cell that a learned potential had quenched. A defect's structure is a minimum from a search about one site. It needn't be the lowest there, nor its charge the stable one. The cell has one defect for about 100 O, and a uniform background cancels any charge. Its O are matched to the perfect film's by the least movement, which also names any vacant site, and a distance from the defect is from the nearest of that site and its H. r²SCAN and LAK are meta-GGAs, and HSE06 is a screened hybrid. A quadrupole coupling, as NMR sees it, is C_Q = eQV_zz/h, where V_zz is the largest principal value in size of the electric field gradient at the nucleus, with the atoms at rest and no spin. η is that tensor's asymmetry, from 0 to 1, and near 1 the sign of C_Q means little. Q is 2.85783 for ²H, −25.58 for ¹⁷O, 772 for ¹¹⁵In, 107 for ⁷¹Ga and 122 for ⁶⁷Zn, in mb (Pyykkö, Mol. Phys. 116, 1328, 2018), the last good to 8%. The cores are frozen, so their polarisation is left out. The atoms described are any H, any hydroxyl's O, the nearest metal to any H on metal and, where electrons are trapped, the nearby metal or pair of metals whose spheres gain most s electrons in r²SCAN. Beside an H, those must also match the metals that hold the electrons in our DFT code. If that leaves no O or no metal, the most changed one is added, which is that within 4 Å whose 1s level the defect moves most, up or down. In, Ga and Zn count as bonded to O within 2.65, 2.35 and 2.5 Å, and to H within 2.45, 2.2 and 2.25, and H to O within 1.3. Against PySCF's r²SCAN with all electrons in 11 small molecules, the gradients at In, Ga and Zn were on average 10 to 12% too small with the usual potentials, and 2 to 4% with semicore ones, which free the next s and p shells. With either they were about 4% too small at O, and 3% too large at H. In four cells of amorphous InGaZnO₄, semicore potentials raised In's by 10%, Ga's by 9% and Zn's by 4%. No value here is corrected for that. In five defects' cells with the usual potentials, a cutoff of 600 eV or four k-points moved an element's in r²SCAN by under 1% on average. No larger cell was tried, and no second code has repeated a film. Against seven measured couplings of Zn, Ga and O in crystalline oxides and hydroxides, r²SCAN's median miss was 20%, which misses our bar of 15%, LAK's 20% and HSE06's 18%. r²SCAN's were 20 to 26% too small at three Ga, 43% at the one Zn, and up to 17% too large at three O. With semicore potentials, which we tried afterwards, its median miss was 18%. We found none at In or H, or in a film."], "members": [{"member": "cell 1, site 100, In 17 (4 O)", "note": "Its form is shallow in r²SCAN, and may ionise in a larger cell. Its form lies over another that a wider search found at its site. Its form is of a sort that in HSE06 is almost never as stable as charge +1, except in Ga-rich films with no In.", "r²SCAN": 143.0, "LAK": 143.0, "HSE06": 149.0}, {"member": "cell 2, site 154, In 16 (4 O)", "note": "Its form lies over another that a wider search found at its site. Its form is of a sort that in HSE06 is almost never as stable as charge +1, except in Ga-rich films with no In.", "r²SCAN": 138.0, "LAK": 151.0, "HSE06": 152.0}, {"member": "cell 2, site 92, In 0 (4 O and 1 H)", "note": "Its form lies over another that a wider search found at its site. Its form is of a sort that in HSE06 is almost never as stable as charge +1, except in Ga-rich films with no In.", "r²SCAN": 137.0, "LAK": 142.0, "HSE06": 145.0}, {"member": "cell 2, site 92, In 23 (3 O)", "note": "Its form lies over another that a wider search found at its site. Its form is of a sort that in HSE06 is almost never as stable as charge +1, except in Ga-rich films with no In.", "r²SCAN": 387.0, "LAK": 390.0, "HSE06": 408.0}, {"member": "cell 3, site 111, In 23 (5 O)", "note": "Its form lies over another that a wider search found at its site. Its form is of a sort that in HSE06 is almost never as stable as charge +1, except in Ga-rich films with no In.", "r²SCAN": 245.0, "LAK": 249.0, "HSE06": 259.0}, {"member": "cell 3, site 111, In 4 (3 O)", "note": "Its form lies over another that a wider search found at its site. Its form is of a sort that in HSE06 is almost never as stable as charge +1, except in Ga-rich films with no In.", "r²SCAN": 320.0, "LAK": 335.0, "HSE06": 340.0}, {"member": "cell 4, site 108, In 17 (3 O)", "note": "Its form is of a sort that in HSE06 is almost never as stable as charge +1, except in Ga-rich films with no In.", "r²SCAN": 342.0, "LAK": 349.0, "HSE06": 360.0}, {"member": "cell 4, site 88, In 2 (5 O and 1 H)", "note": "Its form is shallow in r²SCAN, and may ionise in a larger cell. Its form lies over another that a wider search found at its site. Its form is of a sort that in HSE06 is almost never as stable as charge +1, except in Ga-rich films with no In.", "r²SCAN": 238.0, "LAK": 251.0, "HSE06": 259.0}, {"member": "cell 4, site 88, from a later search, In 2 (5 O)", "note": "Its form is of a sort that in HSE06 is almost never as stable as charge +1, except in Ga-rich films with no In.", "r²SCAN": 212.0, "LAK": 224.0, "HSE06": 228.0}, {"member": "cell 5, site 112, In 2 (4 O)", "note": "Its form is of a sort that in HSE06 is almost never as stable as charge +1, except in Ga-rich films with no In.", "r²SCAN": 350.0, "LAK": 366.0, "HSE06": 368.0}, {"member": "cell 5, site 127, from a later search, In 17 (4 O)", "note": "Its form is shallow in r²SCAN, and may ionise in a larger cell. Its form is of a sort that in HSE06 is almost never as stable as charge +1, except in Ga-rich films with no In.", "r²SCAN": 194.0, "LAK": 211.0, "HSE06": 215.0}, {"member": "cell 5, site 127, from a later search, In 8 (5 O)", "note": "Its form is shallow in r²SCAN, and may ionise in a larger cell. Its form is of a sort that in HSE06 is almost never as stable as charge +1, except in Ga-rich films with no In.", "r²SCAN": 210.0, "LAK": 224.0, "HSE06": 229.0}, {"member": "cell 5, site 91, In 12 (3 O)", "note": "Its form lies over another that a wider search found at its site. Its form is of a sort that in HSE06 is almost never as stable as charge +1, except in Ga-rich films with no In.", "r²SCAN": 302.0, "LAK": 309.0, "HSE06": 325.0}, {"member": "cell 6, site 148, In 21 (4 O)", "note": "Its form is of a sort that in HSE06 is almost never as stable as charge +1, except in Ga-rich films with no In.", "r²SCAN": 412.0, "LAK": 422.0, "HSE06": 440.0}, {"member": "cell 6, site 88, In 10 (4 O and 1 H)", "note": "Its form is shallow in r²SCAN, and may ionise in a larger cell. Its form is of a sort that in HSE06 is almost never as stable as charge +1, except in Ga-rich films with no In.", "r²SCAN": 194.0, "LAK": 205.0, "HSE06": 210.0}, {"member": "cell 6, site 88, In 4 (3 O)", "note": "Its form is shallow in r²SCAN, and may ionise in a larger cell. Its form is of a sort that in HSE06 is almost never as stable as charge +1, except in Ga-rich films with no In.", "r²SCAN": 321.0, "LAK": 324.0, "HSE06": 338.0}, {"member": "cell 6, site 91, In 19 (3 O)", "note": "Its form leaves a lasting rearrangement of the film. Its form is of a sort that in HSE06 is almost never as stable as charge +1, except in Ga-rich films with no In.", "r²SCAN": 311.0, "LAK": 323.0, "HSE06": 333.0}, {"member": "cell 7, site 105, In 11 (5 O)", "note": "Its form is shallow in r²SCAN, and may ionise in a larger cell. Its form lies over another that a wider search found at its site. Its form is of a sort that in HSE06 is almost never as stable as charge +1, except in Ga-rich films with no In.", "r²SCAN": 259.0, "LAK": 272.0, "HSE06": 275.0}, {"member": "cell 7, site 75, In 15 (3 O and 1 H)", "note": "Its form leaves a lasting rearrangement of the film. Its form lies over another that a wider search found at its site. Its form is of a sort that in HSE06 is almost never as stable as charge +1, except in Ga-rich films with no In.", "r²SCAN": 208.0, "LAK": 208.0, "HSE06": 220.0}, {"member": "cell 7, site 75, In 8 (5 O)", "note": "Its form leaves a lasting rearrangement of the film. Its form lies over another that a wider search found at its site. Its form is of a sort that in HSE06 is almost never as stable as charge +1, except in Ga-rich films with no In.", "r²SCAN": 119.0, "LAK": 118.0, "HSE06": 125.0}, {"member": "cell 8, site 166, In 12 (3 O and 1 H)", "note": "Its form is of a sort that in HSE06 is almost never as stable as charge +1, except in Ga-rich films with no In.", "r²SCAN": 406.0, "LAK": 419.0, "HSE06": 425.0}, {"member": "cell 8, site 166, In 8 (5 O)", "note": "Its form is of a sort that in HSE06 is almost never as stable as charge +1, except in Ga-rich films with no In.", "r²SCAN": 133.0, "LAK": 139.0, "HSE06": 140.0}, {"member": "cell 8, site 93, In 15 (4 O)", "note": "Its form is shallow in r²SCAN, and may ionise in a larger cell. Its form is of a sort that in HSE06 is almost never as stable as charge +1, except in Ga-rich films with no In.", "r²SCAN": 181.0, "LAK": 187.0, "HSE06": 198.0}], "agreement": {"margin": 2.0, "all methods": {"on_each_member's_sign": {"agree": 23, "disagree": 0}, "on_each_pair's_order": {"agree": 243, "disagree": 2, "too_close_to_tell": 8}}, "LAK against r²SCAN": {"on_each_member's_sign": {"agree": 23, "disagree": 0}, "on_each_pair's_order": {"agree": 243, "disagree": 2, "too_close_to_tell": 8}, "mean_difference": 8.65, "mean_absolute_difference_as_percent_of_the_mean_size": 3.5, "mean_absolute_difference_in_changes_between_members_as_percent_of_their_mean_size": 5.9}, "HSE06 against r²SCAN": {"on_each_member's_sign": {"agree": 23, "disagree": 0}, "on_each_pair's_order": {"agree": 246, "disagree": 1, "too_close_to_tell": 6}, "mean_difference": 16.5, "mean_absolute_difference_as_percent_of_the_mean_size": 6.6, "mean_absolute_difference_in_changes_between_members_as_percent_of_their_mean_size": 6.0}}}, {"quantity": "the size of ¹¹⁵In's C_Q at the nearest metal to an H on metal at charge +1, in MHz", "methods_and_checks": ["Plane-wave PAW DFT in VASP 6.6.1, with the potentials In_d, Ga_d_GW, Zn, O and H, at 450 eV, in a periodic amorphous cell of about 72 metal atoms, made self-consistent at the one k-point (¼, ¼, ¼). Each run begins with a rough one in PBEsol, which in a charged cell gives a BRMIX warning, as it starts from neutral atoms. Every run is a single point at a structure that r²SCAN relaxed in our DFT code, in a cell that a learned potential had quenched. A defect's structure is a minimum from a search about one site. It needn't be the lowest there, nor its charge the stable one. The cell has one defect for about 100 O, and a uniform background cancels any charge. Its O are matched to the perfect film's by the least movement, which also names any vacant site, and a distance from the defect is from the nearest of that site and its H. r²SCAN and LAK are meta-GGAs, and HSE06 is a screened hybrid. A quadrupole coupling, as NMR sees it, is C_Q = eQV_zz/h, where V_zz is the largest principal value in size of the electric field gradient at the nucleus, with the atoms at rest and no spin. η is that tensor's asymmetry, from 0 to 1, and near 1 the sign of C_Q means little. Q is 2.85783 for ²H, −25.58 for ¹⁷O, 772 for ¹¹⁵In, 107 for ⁷¹Ga and 122 for ⁶⁷Zn, in mb (Pyykkö, Mol. Phys. 116, 1328, 2018), the last good to 8%. The cores are frozen, so their polarisation is left out. The atoms described are any H, any hydroxyl's O, the nearest metal to any H on metal and, where electrons are trapped, the nearby metal or pair of metals whose spheres gain most s electrons in r²SCAN. Beside an H, those must also match the metals that hold the electrons in our DFT code. If that leaves no O or no metal, the most changed one is added, which is that within 4 Å whose 1s level the defect moves most, up or down. In, Ga and Zn count as bonded to O within 2.65, 2.35 and 2.5 Å, and to H within 2.45, 2.2 and 2.25, and H to O within 1.3. Against PySCF's r²SCAN with all electrons in 11 small molecules, the gradients at In, Ga and Zn were on average 10 to 12% too small with the usual potentials, and 2 to 4% with semicore ones, which free the next s and p shells. With either they were about 4% too small at O, and 3% too large at H. In four cells of amorphous InGaZnO₄, semicore potentials raised In's by 10%, Ga's by 9% and Zn's by 4%. No value here is corrected for that. In five defects' cells with the usual potentials, a cutoff of 600 eV or four k-points moved an element's in r²SCAN by under 1% on average. No larger cell was tried, and no second code has repeated a film. Against seven measured couplings of Zn, Ga and O in crystalline oxides and hydroxides, r²SCAN's median miss was 20%, which misses our bar of 15%, LAK's 20% and HSE06's 18%. r²SCAN's were 20 to 26% too small at three Ga, 43% at the one Zn, and up to 17% too large at three O. With semicore potentials, which we tried afterwards, its median miss was 18%. We found none at In or H, or in a film."], "members": [{"member": "cell 1, site 100, In 6 (4 O and 1 H)", "note": "Its form leaves a lasting rearrangement of the film.", "r²SCAN": 182.0, "LAK": 182.0, "HSE06": 194.0}, {"member": "cell 2, site 92, In 23 (3 O and 1 H)", "r²SCAN": 346.0, "LAK": 341.0, "HSE06": 364.0}, {"member": "cell 7, site 114, In 19 (5 O and 1 H)", "r²SCAN": 166.0, "LAK": 166.0, "HSE06": 174.0}, {"member": "cell 7, site 75, In 15 (4 O and 1 H)", "r²SCAN": 201.0, "LAK": 199.0, "HSE06": 212.0}, {"member": "cell 8, site 166, In 12 (5 O and 1 H)", "r²SCAN": 228.0, "LAK": 228.0, "HSE06": 235.0}], "agreement": {"margin": 2.0, "all methods": {"on_each_member's_sign": {"agree": 5, "disagree": 0}, "on_each_pair's_order": {"agree": 10, "disagree": 0}}, "LAK against r²SCAN": {"on_each_member's_sign": {"agree": 5, "disagree": 0}, "on_each_pair's_order": {"agree": 10, "disagree": 0}, "mean_difference": -1.4, "mean_absolute_difference_as_percent_of_the_mean_size": 0.6, "mean_absolute_difference_in_changes_between_members_as_percent_of_their_mean_size": 3.0}, "HSE06 against r²SCAN": {"on_each_member's_sign": {"agree": 5, "disagree": 0}, "on_each_pair's_order": {"agree": 10, "disagree": 0}, "mean_difference": 11.2, "mean_absolute_difference_as_percent_of_the_mean_size": 5.0, "mean_absolute_difference_in_changes_between_members_as_percent_of_their_mean_size": 6.4}}}, {"quantity": "the size of ¹⁷O's C_Q at the most changed O within 4 Å at charge +1, in MHz", "methods_and_checks": ["Plane-wave PAW DFT in VASP 6.6.1, with the potentials In_d, Ga_d_GW, Zn, O and H, at 450 eV, in a periodic amorphous cell of about 72 metal atoms, made self-consistent at the one k-point (¼, ¼, ¼). Each run begins with a rough one in PBEsol, which in a charged cell gives a BRMIX warning, as it starts from neutral atoms. Every run is a single point at a structure that r²SCAN relaxed in our DFT code, in a cell that a learned potential had quenched. A defect's structure is a minimum from a search about one site. It needn't be the lowest there, nor its charge the stable one. The cell has one defect for about 100 O, and a uniform background cancels any charge. Its O are matched to the perfect film's by the least movement, which also names any vacant site, and a distance from the defect is from the nearest of that site and its H. r²SCAN and LAK are meta-GGAs, and HSE06 is a screened hybrid. A quadrupole coupling, as NMR sees it, is C_Q = eQV_zz/h, where V_zz is the largest principal value in size of the electric field gradient at the nucleus, with the atoms at rest and no spin. η is that tensor's asymmetry, from 0 to 1, and near 1 the sign of C_Q means little. Q is 2.85783 for ²H, −25.58 for ¹⁷O, 772 for ¹¹⁵In, 107 for ⁷¹Ga and 122 for ⁶⁷Zn, in mb (Pyykkö, Mol. Phys. 116, 1328, 2018), the last good to 8%. The cores are frozen, so their polarisation is left out. The atoms described are any H, any hydroxyl's O, the nearest metal to any H on metal and, where electrons are trapped, the nearby metal or pair of metals whose spheres gain most s electrons in r²SCAN. Beside an H, those must also match the metals that hold the electrons in our DFT code. If that leaves no O or no metal, the most changed one is added, which is that within 4 Å whose 1s level the defect moves most, up or down. In, Ga and Zn count as bonded to O within 2.65, 2.35 and 2.5 Å, and to H within 2.45, 2.2 and 2.25, and H to O within 1.3. Against PySCF's r²SCAN with all electrons in 11 small molecules, the gradients at In, Ga and Zn were on average 10 to 12% too small with the usual potentials, and 2 to 4% with semicore ones, which free the next s and p shells. With either they were about 4% too small at O, and 3% too large at H. In four cells of amorphous InGaZnO₄, semicore potentials raised In's by 10%, Ga's by 9% and Zn's by 4%. No value here is corrected for that. In five defects' cells with the usual potentials, a cutoff of 600 eV or four k-points moved an element's in r²SCAN by under 1% on average. No larger cell was tried, and no second code has repeated a film. Against seven measured couplings of Zn, Ga and O in crystalline oxides and hydroxides, r²SCAN's median miss was 20%, which misses our bar of 15%, LAK's 20% and HSE06's 18%. r²SCAN's were 20 to 26% too small at three Ga, 43% at the one Zn, and up to 17% too large at three O. With semicore potentials, which we tried afterwards, its median miss was 18%. We found none at In or H, or in a film."], "members": [{"member": "cell 1, site 100, O 137 (In3Ga)", "note": "Its form leaves a lasting rearrangement of the film.", "r²SCAN": 1.84, "LAK": 1.77, "HSE06": 1.9}, {"member": "cell 1, site 120, O 119 (InGa2)", "r²SCAN": 5.25, "LAK": 4.9, "HSE06": 5.47}, {"member": "cell 1, site 140, O 74 (InGaZn)", "note": "Its form leaves a lasting rearrangement of the film.", "r²SCAN": 4.48, "LAK": 4.21, "HSE06": 4.63}, {"member": "cell 2, site 154, O 85 (InGa2)", "note": "Its form leaves a lasting rearrangement of the film.", "r²SCAN": 6.28, "LAK": 5.87, "HSE06": 6.49}, {"member": "cell 2, site 90, O 77 (In2Ga)", "note": "Its form leaves a lasting rearrangement of the film.", "r²SCAN": 1.9, "LAK": 1.79, "HSE06": 1.96}, {"member": "cell 2, site 92, O 83 (In2Zn2)", "r²SCAN": 4.22, "LAK": 4.01, "HSE06": 4.44}, {"member": "cell 3, site 111, O 152 (InGaZn2)", "note": "Its form leaves a lasting rearrangement of the film.", "r²SCAN": 3.38, "LAK": 3.23, "HSE06": 3.45}, {"member": "cell 3, site 72, O 118 (InGaZn)", "r²SCAN": 2.51, "LAK": 2.44, "HSE06": 2.55}, {"member": "cell 3, site 85, O 102 (GaZn2)", "r²SCAN": 4.86, "LAK": 4.43, "HSE06": 5.04}, {"member": "cell 4, site 108, O 75 (Ga2Zn)", "note": "Its form leaves a lasting rearrangement of the film.", "r²SCAN": 4.67, "LAK": 4.41, "HSE06": 4.85}, {"member": "cell 4, site 151, O 106 (InGa2)", "r²SCAN": 3.56, "LAK": 3.33, "HSE06": 3.67}, {"member": "cell 4, site 88, O 103 (In3)", "r²SCAN": 3.7, "LAK": 3.4, "HSE06": 3.94}, {"member": "cell 5, site 112, O 141 (InZn2)", "note": "Its form leaves a lasting rearrangement of the film.", "r²SCAN": 3.59, "LAK": 3.2, "HSE06": 3.86}, {"member": "cell 5, site 127, O 133 (In4)", "r²SCAN": 3.25, "LAK": 3.04, "HSE06": 3.42}, {"member": "cell 5, site 91, O 145 (GaZn2)", "r²SCAN": 3.5, "LAK": 3.18, "HSE06": 3.66}, {"member": "cell 6, site 148, O 115 (InGaZn)", "r²SCAN": 5.28, "LAK": 4.85, "HSE06": 5.5}, {"member": "cell 6, site 88, O 76 (InZn3)", "r²SCAN": 3.3, "LAK": 3.19, "HSE06": 3.44}, {"member": "cell 6, site 91, O 120 (InGa2)", "r²SCAN": 4.13, "LAK": 3.92, "HSE06": 4.29}, {"member": "cell 7, site 105, O 73 (In3Ga)", "r²SCAN": 2.87, "LAK": 2.61, "HSE06": 3.07}, {"member": "cell 7, site 114, O 153 (In2Ga)", "r²SCAN": 5.31, "LAK": 4.87, "HSE06": 5.62}, {"member": "cell 7, site 75, O 145 (InZn3)", "r²SCAN": 2.43, "LAK": 2.32, "HSE06": 2.53}, {"member": "cell 8, site 156, O 143 (In2GaZn)", "r²SCAN": 2.95, "LAK": 2.84, "HSE06": 3.08}, {"member": "cell 8, site 166, O 130 (In2Ga2)", "r²SCAN": 1.83, "LAK": 1.74, "HSE06": 1.85}, {"member": "cell 8, site 93, O 139 (In2Ga)", "r²SCAN": 4.1, "LAK": 3.82, "HSE06": 4.33}], "agreement": {"margin": 0.02, "all methods": {"on_each_member's_sign": {"agree": 24, "disagree": 0}, "on_each_pair's_order": {"agree": 258, "disagree": 6, "too_close_to_tell": 12}}, "LAK against r²SCAN": {"on_each_member's_sign": {"agree": 24, "disagree": 0}, "on_each_pair's_order": {"agree": 264, "disagree": 5, "too_close_to_tell": 7}, "mean_difference": -0.243, "mean_absolute_difference_as_percent_of_the_mean_size": 6.5, "mean_absolute_difference_in_changes_between_members_as_percent_of_their_mean_size": 10.4}, "HSE06 against r²SCAN": {"on_each_member's_sign": {"agree": 24, "disagree": 0}, "on_each_pair's_order": {"agree": 269, "disagree": 1, "too_close_to_tell": 6}, "mean_difference": 0.16, "mean_absolute_difference_as_percent_of_the_mean_size": 4.3, "mean_absolute_difference_in_changes_between_members_as_percent_of_their_mean_size": 6.3}}}, {"quantity": "the size of ¹⁷O's C_Q at the most changed O within 4 Å at charge −1 (with two electrons trapped on metals), in MHz", "methods_and_checks": ["Plane-wave PAW DFT in VASP 6.6.1, with the potentials In_d, Ga_d_GW, Zn, O and H, at 450 eV, in a periodic amorphous cell of about 72 metal atoms, made self-consistent at the one k-point (¼, ¼, ¼). Each run begins with a rough one in PBEsol, which in a charged cell gives a BRMIX warning, as it starts from neutral atoms. Every run is a single point at a structure that r²SCAN relaxed in our DFT code, in a cell that a learned potential had quenched. A defect's structure is a minimum from a search about one site. It needn't be the lowest there, nor its charge the stable one. The cell has one defect for about 100 O, and a uniform background cancels any charge. Its O are matched to the perfect film's by the least movement, which also names any vacant site, and a distance from the defect is from the nearest of that site and its H. r²SCAN and LAK are meta-GGAs, and HSE06 is a screened hybrid. A quadrupole coupling, as NMR sees it, is C_Q = eQV_zz/h, where V_zz is the largest principal value in size of the electric field gradient at the nucleus, with the atoms at rest and no spin. η is that tensor's asymmetry, from 0 to 1, and near 1 the sign of C_Q means little. Q is 2.85783 for ²H, −25.58 for ¹⁷O, 772 for ¹¹⁵In, 107 for ⁷¹Ga and 122 for ⁶⁷Zn, in mb (Pyykkö, Mol. Phys. 116, 1328, 2018), the last good to 8%. The cores are frozen, so their polarisation is left out. The atoms described are any H, any hydroxyl's O, the nearest metal to any H on metal and, where electrons are trapped, the nearby metal or pair of metals whose spheres gain most s electrons in r²SCAN. Beside an H, those must also match the metals that hold the electrons in our DFT code. If that leaves no O or no metal, the most changed one is added, which is that within 4 Å whose 1s level the defect moves most, up or down. In, Ga and Zn count as bonded to O within 2.65, 2.35 and 2.5 Å, and to H within 2.45, 2.2 and 2.25, and H to O within 1.3. Against PySCF's r²SCAN with all electrons in 11 small molecules, the gradients at In, Ga and Zn were on average 10 to 12% too small with the usual potentials, and 2 to 4% with semicore ones, which free the next s and p shells. With either they were about 4% too small at O, and 3% too large at H. In four cells of amorphous InGaZnO₄, semicore potentials raised In's by 10%, Ga's by 9% and Zn's by 4%. No value here is corrected for that. In five defects' cells with the usual potentials, a cutoff of 600 eV or four k-points moved an element's in r²SCAN by under 1% on average. No larger cell was tried, and no second code has repeated a film. Against seven measured couplings of Zn, Ga and O in crystalline oxides and hydroxides, r²SCAN's median miss was 20%, which misses our bar of 15%, LAK's 20% and HSE06's 18%. r²SCAN's were 20 to 26% too small at three Ga, 43% at the one Zn, and up to 17% too large at three O. With semicore potentials, which we tried afterwards, its median miss was 18%. We found none at In or H, or in a film."], "members": [{"member": "cell 1, site 100, O 138 (InGaZn)", "note": "Its form is shallow in r²SCAN, and may ionise in a larger cell. Its form lies over another that a wider search found at its site. Its form is of a sort that in HSE06 is almost never as stable as charge +1, except in Ga-rich films with no In.", "r²SCAN": 4.35, "LAK": 4.09, "HSE06": 4.62}, {"member": "cell 1, site 100, from a later search, O 120 (InGa2)", "note": "Its form is of a sort that in HSE06 is almost never as stable as charge +1, except in Ga-rich films with no In.", "r²SCAN": 4.06, "LAK": 3.69, "HSE06": 4.33}, {"member": "cell 1, site 120, O 135 (InGaZn2)", "note": "Its form is shallow in r²SCAN, and may ionise in a larger cell. Its form lies over another that a wider search found at its site. Its form is of a sort that in HSE06 is almost never as stable as charge +1, except in Ga-rich films with no In.", "r²SCAN": 3.96, "LAK": 3.78, "HSE06": 4.17}, {"member": "cell 1, site 120, from a later search, O 86 (In2Zn2)", "note": "Its form lies over another that a wider search found at its site. Its form is of a sort that in HSE06 is almost never as stable as charge +1, except in Ga-rich films with no In.", "r²SCAN": 2.78, "LAK": 2.6, "HSE06": 2.95}, {"member": "cell 1, site 140, O 84 (GaZn2)", "note": "Its form leaves a lasting rearrangement of the film. Its form lies over another that a wider search found at its site. Its form is of a sort that in HSE06 is almost never as stable as charge +1, except in Ga-rich films with no In.", "r²SCAN": 5.11, "LAK": 4.78, "HSE06": 5.26}, {"member": "cell 2, site 154, O 93 (InGa2)", "note": "Its form lies over another that a wider search found at its site. Its form is of a sort that in HSE06 is almost never as stable as charge +1, except in Ga-rich films with no In.", "r²SCAN": 5.18, "LAK": 4.87, "HSE06": 5.38}, {"member": "cell 2, site 90, O 164 (InZn2)", "note": "Its form is shallow in r²SCAN, and may ionise in a larger cell. Its form lies over another that a wider search found at its site. Its form is of a sort that in HSE06 is almost never as stable as charge +1, except in Ga-rich films with no In.", "r²SCAN": 2.47, "LAK": 2.4, "HSE06": 2.55}, {"member": "cell 2, site 92, O 83 (InZn2)", "note": "Its form lies over another that a wider search found at its site. Its form is of a sort that in HSE06 is almost never as stable as charge +1, except in Ga-rich films with no In.", "r²SCAN": 4.76, "LAK": 4.59, "HSE06": 4.96}, {"member": "cell 3, site 111, O 135 (InGa2Zn)", "note": "Its form lies over another that a wider search found at its site. Its form is of a sort that in HSE06 is almost never as stable as charge +1, except in Ga-rich films with no In.", "r²SCAN": 2.1, "LAK": 2.0, "HSE06": 2.16}, {"member": "cell 3, site 111, from a later search, O 80 (InGa2)", "note": "Its form is shallow in r²SCAN, and may ionise in a larger cell. Its form is of a sort that in HSE06 is almost never as stable as charge +1, except in Ga-rich films with no In.", "r²SCAN": 1.7, "LAK": 1.58, "HSE06": 1.92}, {"member": "cell 3, site 72, O 125 (In3)", "note": "Its form is shallow in r²SCAN, and may ionise in a larger cell. Its form lies over another that a wider search found at its site. Its form is of a sort that in HSE06 is almost never as stable as charge +1, except in Ga-rich films with no In.", "r²SCAN": 6.19, "LAK": 5.76, "HSE06": 6.46}, {"member": "cell 3, site 85, O 153 (InGaZn)", "note": "Its form is shallow in r²SCAN, and may ionise in a larger cell. Its form lies over another that a wider search found at its site. Its form is of a sort that in HSE06 is almost never as stable as charge +1, except in Ga-rich films with no In.", "r²SCAN": 4.76, "LAK": 4.42, "HSE06": 5.01}, {"member": "cell 3, site 85, from a later search, O 82 (InGa2)", "note": "Its form is shallow in r²SCAN, and may ionise in a larger cell. Its form is of a sort that in HSE06 is almost never as stable as charge +1, except in Ga-rich films with no In.", "r²SCAN": 4.35, "LAK": 3.97, "HSE06": 4.57}, {"member": "cell 4, site 108, O 145 (In2Ga)", "note": "Its form is of a sort that in HSE06 is almost never as stable as charge +1, except in Ga-rich films with no In.", "r²SCAN": 6.23, "LAK": 5.86, "HSE06": 6.47}, {"member": "cell 4, site 151, O 154 (Ga2Zn2)", "note": "Its form is shallow in r²SCAN, and may ionise in a larger cell. Its form lies over another that a wider search found at its site. Its form is of a sort that in HSE06 is almost never as stable as charge +1, except in Ga-rich films with no In.", "r²SCAN": 2.8, "LAK": 2.77, "HSE06": 2.87}, {"member": "cell 4, site 151, from a later search, O 129 (In3Zn)", "note": "Its form is of a sort that in HSE06 is almost never as stable as charge +1, except in Ga-rich films with no In.", "r²SCAN": 1.93, "LAK": 1.82, "HSE06": 2.09}, {"member": "cell 4, site 88, O 118 (In2GaZn)", "note": "Its form is shallow in r²SCAN, and may ionise in a larger cell. Its form lies over another that a wider search found at its site. Its form is of a sort that in HSE06 is almost never as stable as charge +1, except in Ga-rich films with no In.", "r²SCAN": 2.96, "LAK": 2.86, "HSE06": 3.12}, {"member": "cell 4, site 88, from a later search, O 96 (Ga2Zn)", "note": "Its form is of a sort that in HSE06 is almost never as stable as charge +1, except in Ga-rich films with no In.", "r²SCAN": 3.15, "LAK": 2.99, "HSE06": 3.25}, {"member": "cell 5, site 112, O 130 (InGaZn)", "note": "Its form is of a sort that in HSE06 is almost never as stable as charge +1, except in Ga-rich films with no In.", "r²SCAN": 4.77, "LAK": 4.44, "HSE06": 4.96}, {"member": "cell 5, site 127, O 123 (InGaZn)", "note": "Its form lies over another that a wider search found at its site. Its form is of a sort that in HSE06 is almost never as stable as charge +1, except in Ga-rich films with no In.", "r²SCAN": 5.51, "LAK": 5.2, "HSE06": 5.69}, {"member": "cell 5, site 127, from a later search, O 123 (In2GaZn)", "note": "Its form is shallow in r²SCAN, and may ionise in a larger cell. Its form is of a sort that in HSE06 is almost never as stable as charge +1, except in Ga-rich films with no In.", "r²SCAN": 2.13, "LAK": 1.99, "HSE06": 2.28}, {"member": "cell 5, site 91, O 138 (InGaZn)", "note": "Its form lies over another that a wider search found at its site. Its form is of a sort that in HSE06 is almost never as stable as charge +1, except in Ga-rich films with no In.", "r²SCAN": 2.99, "LAK": 2.87, "HSE06": 3.08}, {"member": "cell 6, site 148, O 103 (Ga2Zn)", "note": "Its form is of a sort that in HSE06 is almost never as stable as charge +1, except in Ga-rich films with no In.", "r²SCAN": 5.36, "LAK": 4.98, "HSE06": 5.52}, {"member": "cell 6, site 88, O 159 (GaZn2)", "note": "Its form is shallow in r²SCAN, and may ionise in a larger cell. Its form is of a sort that in HSE06 is almost never as stable as charge +1, except in Ga-rich films with no In.", "r²SCAN": 4.61, "LAK": 4.34, "HSE06": 4.81}, {"member": "cell 6, site 91, O 104 (In2Zn2)", "note": "Its form leaves a lasting rearrangement of the film. Its form is of a sort that in HSE06 is almost never as stable as charge +1, except in Ga-rich films with no In.", "r²SCAN": 3.49, "LAK": 3.28, "HSE06": 3.7}, {"member": "cell 7, site 105, O 138 (InGaZn)", "note": "Its form is shallow in r²SCAN, and may ionise in a larger cell. Its form lies over another that a wider search found at its site. Its form is of a sort that in HSE06 is almost never as stable as charge +1, except in Ga-rich films with no In.", "r²SCAN": 4.73, "LAK": 4.4, "HSE06": 4.89}, {"member": "cell 7, site 75, O 112 (Ga2Zn)", "note": "Its form leaves a lasting rearrangement of the film. Its form lies over another that a wider search found at its site. Its form is of a sort that in HSE06 is almost never as stable as charge +1, except in Ga-rich films with no In.", "r²SCAN": 3.64, "LAK": 3.45, "HSE06": 3.83}, {"member": "cell 8, site 166, O 130 (In2Ga2)", "note": "Its form is of a sort that in HSE06 is almost never as stable as charge +1, except in Ga-rich films with no In.", "r²SCAN": 3.08, "LAK": 2.97, "HSE06": 3.12}, {"member": "cell 8, site 93, O 107 (GaZn2)", "note": "Its form is shallow in r²SCAN, and may ionise in a larger cell. Its form is of a sort that in HSE06 is almost never as stable as charge +1, except in Ga-rich films with no In.", "r²SCAN": 5.93, "LAK": 5.69, "HSE06": 6.09}], "agreement": {"margin": 0.02, "all methods": {"on_each_member's_sign": {"agree": 29, "disagree": 0}, "on_each_pair's_order": {"agree": 394, "disagree": 4, "too_close_to_tell": 8}}, "LAK against r²SCAN": {"on_each_member's_sign": {"agree": 29, "disagree": 0}, "on_each_pair's_order": {"agree": 396, "disagree": 1, "too_close_to_tell": 9}, "mean_difference": -0.229, "mean_absolute_difference_as_percent_of_the_mean_size": 5.8, "mean_absolute_difference_in_changes_between_members_as_percent_of_their_mean_size": 8.5}, "HSE06 against r²SCAN": {"on_each_member's_sign": {"agree": 29, "disagree": 0}, "on_each_pair's_order": {"agree": 398, "disagree": 1, "too_close_to_tell": 7}, "mean_difference": 0.173, "mean_absolute_difference_as_percent_of_the_mean_size": 4.4, "mean_absolute_difference_in_changes_between_members_as_percent_of_their_mean_size": 4.7}}}, {"quantity": "the size of ⁶⁷Zn's C_Q at the nearest metal to an H on metal at charge +1, in MHz", "methods_and_checks": ["Plane-wave PAW DFT in VASP 6.6.1, with the potentials In_d, Ga_d_GW, Zn, O and H, at 450 eV, in a periodic amorphous cell of about 72 metal atoms, made self-consistent at the one k-point (¼, ¼, ¼). Each run begins with a rough one in PBEsol, which in a charged cell gives a BRMIX warning, as it starts from neutral atoms. Every run is a single point at a structure that r²SCAN relaxed in our DFT code, in a cell that a learned potential had quenched. A defect's structure is a minimum from a search about one site. It needn't be the lowest there, nor its charge the stable one. The cell has one defect for about 100 O, and a uniform background cancels any charge. Its O are matched to the perfect film's by the least movement, which also names any vacant site, and a distance from the defect is from the nearest of that site and its H. r²SCAN and LAK are meta-GGAs, and HSE06 is a screened hybrid. A quadrupole coupling, as NMR sees it, is C_Q = eQV_zz/h, where V_zz is the largest principal value in size of the electric field gradient at the nucleus, with the atoms at rest and no spin. η is that tensor's asymmetry, from 0 to 1, and near 1 the sign of C_Q means little. Q is 2.85783 for ²H, −25.58 for ¹⁷O, 772 for ¹¹⁵In, 107 for ⁷¹Ga and 122 for ⁶⁷Zn, in mb (Pyykkö, Mol. Phys. 116, 1328, 2018), the last good to 8%. The cores are frozen, so their polarisation is left out. The atoms described are any H, any hydroxyl's O, the nearest metal to any H on metal and, where electrons are trapped, the nearby metal or pair of metals whose spheres gain most s electrons in r²SCAN. Beside an H, those must also match the metals that hold the electrons in our DFT code. If that leaves no O or no metal, the most changed one is added, which is that within 4 Å whose 1s level the defect moves most, up or down. In, Ga and Zn count as bonded to O within 2.65, 2.35 and 2.5 Å, and to H within 2.45, 2.2 and 2.25, and H to O within 1.3. Against PySCF's r²SCAN with all electrons in 11 small molecules, the gradients at In, Ga and Zn were on average 10 to 12% too small with the usual potentials, and 2 to 4% with semicore ones, which free the next s and p shells. With either they were about 4% too small at O, and 3% too large at H. In four cells of amorphous InGaZnO₄, semicore potentials raised In's by 10%, Ga's by 9% and Zn's by 4%. No value here is corrected for that. In five defects' cells with the usual potentials, a cutoff of 600 eV or four k-points moved an element's in r²SCAN by under 1% on average. No larger cell was tried, and no second code has repeated a film. Against seven measured couplings of Zn, Ga and O in crystalline oxides and hydroxides, r²SCAN's median miss was 20%, which misses our bar of 15%, LAK's 20% and HSE06's 18%. r²SCAN's were 20 to 26% too small at three Ga, 43% at the one Zn, and up to 17% too large at three O. With semicore potentials, which we tried afterwards, its median miss was 18%. We found none at In or H, or in a film."], "members": [{"member": "cell 1, site 120, Zn 59 (3 O and 1 H)", "r²SCAN": 29.7, "LAK": 30.2, "HSE06": 31.1}, {"member": "cell 3, site 85, Zn 50 (3 O and 1 H)", "r²SCAN": 28.9, "LAK": 29.4, "HSE06": 30.1}, {"member": "cell 4, site 151, Zn 60 (4 O and 1 H)", "r²SCAN": 17.3, "LAK": 17.9, "HSE06": 17.7}, {"member": "cell 5, site 112, Zn 62 (4 O and 1 H)", "note": "Its form leaves a lasting rearrangement of the film.", "r²SCAN": 22.2, "LAK": 22.7, "HSE06": 22.9}, {"member": "cell 5, site 127, Zn 52 (3 O and 1 H)", "r²SCAN": 24.4, "LAK": 24.9, "HSE06": 24.8}, {"member": "cell 5, site 91, Zn 49 (3 O and 1 H)", "r²SCAN": 9.8, "LAK": 9.7, "HSE06": 9.7}, {"member": "cell 6, site 88, Zn 63 (3 O and 1 H)", "r²SCAN": 25.7, "LAK": 26.0, "HSE06": 26.8}, {"member": "cell 6, site 91, Zn 71 (3 O and 1 H)", "r²SCAN": 20.2, "LAK": 20.3, "HSE06": 20.9}, {"member": "cell 8, site 156, Zn 69 (3 O and 1 H)", "r²SCAN": 23.1, "LAK": 23.6, "HSE06": 23.5}], "agreement": {"margin": 0.2, "all methods": {"on_each_member's_sign": {"agree": 9, "disagree": 0}, "on_each_pair's_order": {"agree": 36, "disagree": 0}}, "LAK against r²SCAN": {"on_each_member's_sign": {"agree": 9, "disagree": 0}, "on_each_pair's_order": {"agree": 36, "disagree": 0}, "mean_difference": 0.378, "mean_absolute_difference_as_percent_of_the_mean_size": 1.8, "mean_absolute_difference_in_changes_between_members_as_percent_of_their_mean_size": 3.4}, "HSE06 against r²SCAN": {"on_each_member's_sign": {"agree": 9, "disagree": 0}, "on_each_pair's_order": {"agree": 36, "disagree": 0}, "mean_difference": 0.689, "mean_absolute_difference_as_percent_of_the_mean_size": 3.2, "mean_absolute_difference_in_changes_between_members_as_percent_of_their_mean_size": 7.9}}}, {"quantity": "the size of ⁶⁷Zn's C_Q at a metal with a share of the trapped electrons at charge −1 (with two electrons trapped on metals), in MHz", "methods_and_checks": ["Plane-wave PAW DFT in VASP 6.6.1, with the potentials In_d, Ga_d_GW, Zn, O and H, at 450 eV, in a periodic amorphous cell of about 72 metal atoms, made self-consistent at the one k-point (¼, ¼, ¼). Each run begins with a rough one in PBEsol, which in a charged cell gives a BRMIX warning, as it starts from neutral atoms. Every run is a single point at a structure that r²SCAN relaxed in our DFT code, in a cell that a learned potential had quenched. A defect's structure is a minimum from a search about one site. It needn't be the lowest there, nor its charge the stable one. The cell has one defect for about 100 O, and a uniform background cancels any charge. Its O are matched to the perfect film's by the least movement, which also names any vacant site, and a distance from the defect is from the nearest of that site and its H. r²SCAN and LAK are meta-GGAs, and HSE06 is a screened hybrid. A quadrupole coupling, as NMR sees it, is C_Q = eQV_zz/h, where V_zz is the largest principal value in size of the electric field gradient at the nucleus, with the atoms at rest and no spin. η is that tensor's asymmetry, from 0 to 1, and near 1 the sign of C_Q means little. Q is 2.85783 for ²H, −25.58 for ¹⁷O, 772 for ¹¹⁵In, 107 for ⁷¹Ga and 122 for ⁶⁷Zn, in mb (Pyykkö, Mol. Phys. 116, 1328, 2018), the last good to 8%. The cores are frozen, so their polarisation is left out. The atoms described are any H, any hydroxyl's O, the nearest metal to any H on metal and, where electrons are trapped, the nearby metal or pair of metals whose spheres gain most s electrons in r²SCAN. Beside an H, those must also match the metals that hold the electrons in our DFT code. If that leaves no O or no metal, the most changed one is added, which is that within 4 Å whose 1s level the defect moves most, up or down. In, Ga and Zn count as bonded to O within 2.65, 2.35 and 2.5 Å, and to H within 2.45, 2.2 and 2.25, and H to O within 1.3. Against PySCF's r²SCAN with all electrons in 11 small molecules, the gradients at In, Ga and Zn were on average 10 to 12% too small with the usual potentials, and 2 to 4% with semicore ones, which free the next s and p shells. With either they were about 4% too small at O, and 3% too large at H. In four cells of amorphous InGaZnO₄, semicore potentials raised In's by 10%, Ga's by 9% and Zn's by 4%. No value here is corrected for that. In five defects' cells with the usual potentials, a cutoff of 600 eV or four k-points moved an element's in r²SCAN by under 1% on average. No larger cell was tried, and no second code has repeated a film. Against seven measured couplings of Zn, Ga and O in crystalline oxides and hydroxides, r²SCAN's median miss was 20%, which misses our bar of 15%, LAK's 20% and HSE06's 18%. r²SCAN's were 20 to 26% too small at three Ga, 43% at the one Zn, and up to 17% too large at three O. With semicore potentials, which we tried afterwards, its median miss was 18%. We found none at In or H, or in a film."], "members": [{"member": "cell 1, site 120, from a later search, Zn 59 (3 O)", "note": "Its form lies over another that a wider search found at its site. Its form is of a sort that in HSE06 is almost never as stable as charge +1, except in Ga-rich films with no In.", "r²SCAN": 23.3, "LAK": 24.1, "HSE06": 24.4}, {"member": "cell 2, site 90, Zn 53 (3 O)", "note": "Its form is shallow in r²SCAN, and may ionise in a larger cell. Its form lies over another that a wider search found at its site. Its form is of a sort that in HSE06 is almost never as stable as charge +1, except in Ga-rich films with no In.", "r²SCAN": 13.3, "LAK": 14.2, "HSE06": 14.5}, {"member": "cell 3, site 111, from a later search, Zn 63 (3 O and 1 H)", "note": "Its form is shallow in r²SCAN, and may ionise in a larger cell. Its form is of a sort that in HSE06 is almost never as stable as charge +1, except in Ga-rich films with no In.", "r²SCAN": 23.0, "LAK": 24.0, "HSE06": 24.9}, {"member": "cell 3, site 72, Zn 51 (3 O)", "note": "Its form is shallow in r²SCAN, and may ionise in a larger cell. Its form lies over another that a wider search found at its site. Its form is of a sort that in HSE06 is almost never as stable as charge +1, except in Ga-rich films with no In.", "r²SCAN": 17.1, "LAK": 18.1, "HSE06": 18.3}, {"member": "cell 3, site 85, Zn 50 (2 O)", "note": "Its form is shallow in r²SCAN, and may ionise in a larger cell. Its form lies over another that a wider search found at its site. Its form is of a sort that in HSE06 is almost never as stable as charge +1, except in Ga-rich films with no In.", "r²SCAN": 22.9, "LAK": 23.5, "HSE06": 23.4}, {"member": "cell 3, site 85, Zn 66 (3 O)", "note": "Its form is shallow in r²SCAN, and may ionise in a larger cell. Its form lies over another that a wider search found at its site. Its form is of a sort that in HSE06 is almost never as stable as charge +1, except in Ga-rich films with no In.", "r²SCAN": 29.3, "LAK": 30.5, "HSE06": 30.8}, {"member": "cell 3, site 85, from a later search, Zn 50 (3 O)", "note": "Its form is shallow in r²SCAN, and may ionise in a larger cell. Its form is of a sort that in HSE06 is almost never as stable as charge +1, except in Ga-rich films with no In.", "r²SCAN": 19.9, "LAK": 20.9, "HSE06": 21.0}, {"member": "cell 4, site 151, Zn 60 (3 O)", "note": "Its form is shallow in r²SCAN, and may ionise in a larger cell. Its form lies over another that a wider search found at its site. Its form is of a sort that in HSE06 is almost never as stable as charge +1, except in Ga-rich films with no In.", "r²SCAN": 16.0, "LAK": 17.1, "HSE06": 17.1}, {"member": "cell 5, site 127, Zn 70 (3 O)", "note": "Its form lies over another that a wider search found at its site. Its form is of a sort that in HSE06 is almost never as stable as charge +1, except in Ga-rich films with no In.", "r²SCAN": 24.6, "LAK": 25.3, "HSE06": 26.3}], "agreement": {"margin": 0.2, "all methods": {"on_each_member's_sign": {"agree": 9, "disagree": 0}, "on_each_pair's_order": {"agree": 34, "disagree": 1, "too_close_to_tell": 1}}, "LAK against r²SCAN": {"on_each_member's_sign": {"agree": 9, "disagree": 0}, "on_each_pair's_order": {"agree": 34, "disagree": 0, "too_close_to_tell": 2}, "mean_difference": 0.922, "mean_absolute_difference_as_percent_of_the_mean_size": 4.4, "mean_absolute_difference_in_changes_between_members_as_percent_of_their_mean_size": 3.9}, "HSE06 against r²SCAN": {"on_each_member's_sign": {"agree": 9, "disagree": 0}, "on_each_pair's_order": {"agree": 34, "disagree": 1, "too_close_to_tell": 1}, "mean_difference": 1.26, "mean_absolute_difference_as_percent_of_the_mean_size": 6.0, "mean_absolute_difference_in_changes_between_members_as_percent_of_their_mean_size": 7.9}}}, {"quantity": "the size of ⁶⁷Zn's C_Q at the nearest metal to an H on metal at charge −1 (with two electrons trapped on metals), in MHz", "methods_and_checks": ["Plane-wave PAW DFT in VASP 6.6.1, with the potentials In_d, Ga_d_GW, Zn, O and H, at 450 eV, in a periodic amorphous cell of about 72 metal atoms, made self-consistent at the one k-point (¼, ¼, ¼). Each run begins with a rough one in PBEsol, which in a charged cell gives a BRMIX warning, as it starts from neutral atoms. Every run is a single point at a structure that r²SCAN relaxed in our DFT code, in a cell that a learned potential had quenched. A defect's structure is a minimum from a search about one site. It needn't be the lowest there, nor its charge the stable one. The cell has one defect for about 100 O, and a uniform background cancels any charge. Its O are matched to the perfect film's by the least movement, which also names any vacant site, and a distance from the defect is from the nearest of that site and its H. r²SCAN and LAK are meta-GGAs, and HSE06 is a screened hybrid. A quadrupole coupling, as NMR sees it, is C_Q = eQV_zz/h, where V_zz is the largest principal value in size of the electric field gradient at the nucleus, with the atoms at rest and no spin. η is that tensor's asymmetry, from 0 to 1, and near 1 the sign of C_Q means little. Q is 2.85783 for ²H, −25.58 for ¹⁷O, 772 for ¹¹⁵In, 107 for ⁷¹Ga and 122 for ⁶⁷Zn, in mb (Pyykkö, Mol. Phys. 116, 1328, 2018), the last good to 8%. The cores are frozen, so their polarisation is left out. The atoms described are any H, any hydroxyl's O, the nearest metal to any H on metal and, where electrons are trapped, the nearby metal or pair of metals whose spheres gain most s electrons in r²SCAN. Beside an H, those must also match the metals that hold the electrons in our DFT code. If that leaves no O or no metal, the most changed one is added, which is that within 4 Å whose 1s level the defect moves most, up or down. In, Ga and Zn count as bonded to O within 2.65, 2.35 and 2.5 Å, and to H within 2.45, 2.2 and 2.25, and H to O within 1.3. Against PySCF's r²SCAN with all electrons in 11 small molecules, the gradients at In, Ga and Zn were on average 10 to 12% too small with the usual potentials, and 2 to 4% with semicore ones, which free the next s and p shells. With either they were about 4% too small at O, and 3% too large at H. In four cells of amorphous InGaZnO₄, semicore potentials raised In's by 10%, Ga's by 9% and Zn's by 4%. No value here is corrected for that. In five defects' cells with the usual potentials, a cutoff of 600 eV or four k-points moved an element's in r²SCAN by under 1% on average. No larger cell was tried, and no second code has repeated a film. Against seven measured couplings of Zn, Ga and O in crystalline oxides and hydroxides, r²SCAN's median miss was 20%, which misses our bar of 15%, LAK's 20% and HSE06's 18%. r²SCAN's were 20 to 26% too small at three Ga, 43% at the one Zn, and up to 17% too large at three O. With semicore potentials, which we tried afterwards, its median miss was 18%. We found none at In or H, or in a film."], "members": [{"member": "cell 1, site 120, from a later search, Zn 62 (4 O and 1 H)", "note": "Its form lies over another that a wider search found at its site. Its form is of a sort that in HSE06 is almost never as stable as charge +1, except in Ga-rich films with no In.", "r²SCAN": 18.8, "LAK": 18.9, "HSE06": 19.5}, {"member": "cell 2, site 90, Zn 51 (4 O and 1 H)", "note": "Its form is shallow in r²SCAN, and may ionise in a larger cell. Its form lies over another that a wider search found at its site. Its form is of a sort that in HSE06 is almost never as stable as charge +1, except in Ga-rich films with no In.", "r²SCAN": 31.7, "LAK": 32.9, "HSE06": 32.8}, {"member": "cell 2, site 92, Zn 56 (3 O and 1 H)", "note": "Its form lies over another that a wider search found at its site. Its form is of a sort that in HSE06 is almost never as stable as charge +1, except in Ga-rich films with no In.", "r²SCAN": 26.7, "LAK": 27.4, "HSE06": 27.2}, {"member": "cell 3, site 111, Zn 63 (3 O and 1 H)", "note": "Its form lies over another that a wider search found at its site. Its form is of a sort that in HSE06 is almost never as stable as charge +1, except in Ga-rich films with no In.", "r²SCAN": 27.3, "LAK": 27.4, "HSE06": 28.4}, {"member": "cell 3, site 85, from a later search, Zn 59 (3 O and 1 H)", "note": "Its form is shallow in r²SCAN, and may ionise in a larger cell. Its form is of a sort that in HSE06 is almost never as stable as charge +1, except in Ga-rich films with no In.", "r²SCAN": 14.6, "LAK": 14.9, "HSE06": 15.1}, {"member": "cell 4, site 108, Zn 69 (3 O and 1 H)", "note": "Its form is of a sort that in HSE06 is almost never as stable as charge +1, except in Ga-rich films with no In.", "r²SCAN": 37.6, "LAK": 38.3, "HSE06": 39.0}, {"member": "cell 4, site 151, from a later search, Zn 60 (3 O and 1 H)", "note": "Its form is of a sort that in HSE06 is almost never as stable as charge +1, except in Ga-rich films with no In.", "r²SCAN": 22.2, "LAK": 22.7, "HSE06": 23.1}, {"member": "cell 4, site 88, from a later search, Zn 62 (4 O and 1 H)", "note": "Its form is of a sort that in HSE06 is almost never as stable as charge +1, except in Ga-rich films with no In.", "r²SCAN": 17.4, "LAK": 18.0, "HSE06": 18.0}, {"member": "cell 5, site 112, Zn 62 (3 O and 1 H)", "note": "Its form is of a sort that in HSE06 is almost never as stable as charge +1, except in Ga-rich films with no In.", "r²SCAN": 14.4, "LAK": 14.7, "HSE06": 14.9}, {"member": "cell 5, site 127, from a later search, Zn 52 (3 O and 1 H)", "note": "Its form is shallow in r²SCAN, and may ionise in a larger cell. Its form is of a sort that in HSE06 is almost never as stable as charge +1, except in Ga-rich films with no In.", "r²SCAN": 19.7, "LAK": 20.1, "HSE06": 20.6}, {"member": "cell 5, site 91, Zn 49 (3 O and 1 H)", "note": "Its form lies over another that a wider search found at its site. Its form is of a sort that in HSE06 is almost never as stable as charge +1, except in Ga-rich films with no In.", "r²SCAN": 14.7, "LAK": 15.0, "HSE06": 15.0}, {"member": "cell 6, site 88, Zn 63 (3 O and 1 H)", "note": "Its form is shallow in r²SCAN, and may ionise in a larger cell. Its form is of a sort that in HSE06 is almost never as stable as charge +1, except in Ga-rich films with no In.", "r²SCAN": 14.1, "LAK": 14.6, "HSE06": 14.6}, {"member": "cell 6, site 91, Zn 71 (3 O and 1 H)", "note": "Its form leaves a lasting rearrangement of the film. Its form is of a sort that in HSE06 is almost never as stable as charge +1, except in Ga-rich films with no In.", "r²SCAN": 30.1, "LAK": 30.4, "HSE06": 31.8}, {"member": "cell 8, site 93, Zn 61 (3 O and 1 H)", "note": "Its form is shallow in r²SCAN, and may ionise in a larger cell. Its form is of a sort that in HSE06 is almost never as stable as charge +1, except in Ga-rich films with no In.", "r²SCAN": 16.2, "LAK": 16.6, "HSE06": 16.5}], "agreement": {"margin": 0.2, "all methods": {"on_each_member's_sign": {"agree": 14, "disagree": 0}, "on_each_pair's_order": {"agree": 86, "disagree": 0, "too_close_to_tell": 5}}, "LAK against r²SCAN": {"on_each_member's_sign": {"agree": 14, "disagree": 0}, "on_each_pair's_order": {"agree": 87, "disagree": 0, "too_close_to_tell": 4}, "mean_difference": 0.457, "mean_absolute_difference_as_percent_of_the_mean_size": 2.1, "mean_absolute_difference_in_changes_between_members_as_percent_of_their_mean_size": 3.6}, "HSE06 against r²SCAN": {"on_each_member's_sign": {"agree": 14, "disagree": 0}, "on_each_pair's_order": {"agree": 88, "disagree": 0, "too_close_to_tell": 3}, "mean_difference": 0.786, "mean_absolute_difference_as_percent_of_the_mean_size": 3.6, "mean_absolute_difference_in_changes_between_members_as_percent_of_their_mean_size": 5.5}}}, {"quantity": "the size of ⁷¹Ga's C_Q at the nearest metal to an H on metal at charge +1, in MHz", "methods_and_checks": ["Plane-wave PAW DFT in VASP 6.6.1, with the potentials In_d, Ga_d_GW, Zn, O and H, at 450 eV, in a periodic amorphous cell of about 72 metal atoms, made self-consistent at the one k-point (¼, ¼, ¼). Each run begins with a rough one in PBEsol, which in a charged cell gives a BRMIX warning, as it starts from neutral atoms. Every run is a single point at a structure that r²SCAN relaxed in our DFT code, in a cell that a learned potential had quenched. A defect's structure is a minimum from a search about one site. It needn't be the lowest there, nor its charge the stable one. The cell has one defect for about 100 O, and a uniform background cancels any charge. Its O are matched to the perfect film's by the least movement, which also names any vacant site, and a distance from the defect is from the nearest of that site and its H. r²SCAN and LAK are meta-GGAs, and HSE06 is a screened hybrid. A quadrupole coupling, as NMR sees it, is C_Q = eQV_zz/h, where V_zz is the largest principal value in size of the electric field gradient at the nucleus, with the atoms at rest and no spin. η is that tensor's asymmetry, from 0 to 1, and near 1 the sign of C_Q means little. Q is 2.85783 for ²H, −25.58 for ¹⁷O, 772 for ¹¹⁵In, 107 for ⁷¹Ga and 122 for ⁶⁷Zn, in mb (Pyykkö, Mol. Phys. 116, 1328, 2018), the last good to 8%. The cores are frozen, so their polarisation is left out. The atoms described are any H, any hydroxyl's O, the nearest metal to any H on metal and, where electrons are trapped, the nearby metal or pair of metals whose spheres gain most s electrons in r²SCAN. Beside an H, those must also match the metals that hold the electrons in our DFT code. If that leaves no O or no metal, the most changed one is added, which is that within 4 Å whose 1s level the defect moves most, up or down. In, Ga and Zn count as bonded to O within 2.65, 2.35 and 2.5 Å, and to H within 2.45, 2.2 and 2.25, and H to O within 1.3. Against PySCF's r²SCAN with all electrons in 11 small molecules, the gradients at In, Ga and Zn were on average 10 to 12% too small with the usual potentials, and 2 to 4% with semicore ones, which free the next s and p shells. With either they were about 4% too small at O, and 3% too large at H. In four cells of amorphous InGaZnO₄, semicore potentials raised In's by 10%, Ga's by 9% and Zn's by 4%. No value here is corrected for that. In five defects' cells with the usual potentials, a cutoff of 600 eV or four k-points moved an element's in r²SCAN by under 1% on average. No larger cell was tried, and no second code has repeated a film. Against seven measured couplings of Zn, Ga and O in crystalline oxides and hydroxides, r²SCAN's median miss was 20%, which misses our bar of 15%, LAK's 20% and HSE06's 18%. r²SCAN's were 20 to 26% too small at three Ga, 43% at the one Zn, and up to 17% too large at three O. With semicore potentials, which we tried afterwards, its median miss was 18%. We found none at In or H, or in a film."], "members": [{"member": "cell 1, site 140, Ga 41 (3 O and 1 H)", "note": "Its form leaves a lasting rearrangement of the film.", "r²SCAN": 21.3, "LAK": 21.6, "HSE06": 21.9}, {"member": "cell 2, site 154, Ga 31 (4 O and 1 H)", "note": "Its form leaves a lasting rearrangement of the film.", "r²SCAN": 18.8, "LAK": 19.1, "HSE06": 19.3}, {"member": "cell 2, site 90, Ga 35 (3 O and 1 H)", "note": "Its form leaves a lasting rearrangement of the film.", "r²SCAN": 10.0, "LAK": 10.0, "HSE06": 10.7}, {"member": "cell 3, site 111, Ga 26 (4 O and 1 H)", "note": "Its form leaves a lasting rearrangement of the film.", "r²SCAN": 17.1, "LAK": 17.0, "HSE06": 18.0}, {"member": "cell 3, site 72, Ga 43 (3 O and 1 H)", "r²SCAN": 16.0, "LAK": 16.0, "HSE06": 16.9}, {"member": "cell 4, site 108, Ga 37 (3 O and 1 H)", "note": "Its form leaves a lasting rearrangement of the film.", "r²SCAN": 13.9, "LAK": 14.0, "HSE06": 14.5}, {"member": "cell 4, site 88, Ga 47 (3 O and 1 H)", "r²SCAN": 13.5, "LAK": 13.6, "HSE06": 14.1}, {"member": "cell 6, site 148, Ga 47 (3 O and 1 H)", "r²SCAN": 12.2, "LAK": 12.2, "HSE06": 13.2}, {"member": "cell 7, site 105, Ga 32 (3 O and 1 H)", "r²SCAN": 16.3, "LAK": 16.4, "HSE06": 17.4}, {"member": "cell 8, site 93, Ga 41 (3 O and 1 H)", "r²SCAN": 21.8, "LAK": 21.7, "HSE06": 22.9}], "agreement": {"margin": 0.2, "all methods": {"on_each_member's_sign": {"agree": 10, "disagree": 0}, "on_each_pair's_order": {"agree": 44, "disagree": 0, "too_close_to_tell": 1}}, "LAK against r²SCAN": {"on_each_member's_sign": {"agree": 10, "disagree": 0}, "on_each_pair's_order": {"agree": 44, "disagree": 0, "too_close_to_tell": 1}, "mean_difference": 0.07, "mean_absolute_difference_as_percent_of_the_mean_size": 0.7, "mean_absolute_difference_in_changes_between_members_as_percent_of_their_mean_size": 3.5}, "HSE06 against r²SCAN": {"on_each_member's_sign": {"agree": 10, "disagree": 0}, "on_each_pair's_order": {"agree": 45, "disagree": 0}, "mean_difference": 0.8, "mean_absolute_difference_as_percent_of_the_mean_size": 5.0, "mean_absolute_difference_in_changes_between_members_as_percent_of_their_mean_size": 5.8}}}, {"quantity": "the size of ¹¹⁵In's C_Q at the nearest metal to an H on metal at charge −1 (with two electrons trapped on metals), in MHz", "methods_and_checks": ["Plane-wave PAW DFT in VASP 6.6.1, with the potentials In_d, Ga_d_GW, Zn, O and H, at 450 eV, in a periodic amorphous cell of about 72 metal atoms, made self-consistent at the one k-point (¼, ¼, ¼). Each run begins with a rough one in PBEsol, which in a charged cell gives a BRMIX warning, as it starts from neutral atoms. Every run is a single point at a structure that r²SCAN relaxed in our DFT code, in a cell that a learned potential had quenched. A defect's structure is a minimum from a search about one site. It needn't be the lowest there, nor its charge the stable one. The cell has one defect for about 100 O, and a uniform background cancels any charge. Its O are matched to the perfect film's by the least movement, which also names any vacant site, and a distance from the defect is from the nearest of that site and its H. r²SCAN and LAK are meta-GGAs, and HSE06 is a screened hybrid. A quadrupole coupling, as NMR sees it, is C_Q = eQV_zz/h, where V_zz is the largest principal value in size of the electric field gradient at the nucleus, with the atoms at rest and no spin. η is that tensor's asymmetry, from 0 to 1, and near 1 the sign of C_Q means little. Q is 2.85783 for ²H, −25.58 for ¹⁷O, 772 for ¹¹⁵In, 107 for ⁷¹Ga and 122 for ⁶⁷Zn, in mb (Pyykkö, Mol. Phys. 116, 1328, 2018), the last good to 8%. The cores are frozen, so their polarisation is left out. The atoms described are any H, any hydroxyl's O, the nearest metal to any H on metal and, where electrons are trapped, the nearby metal or pair of metals whose spheres gain most s electrons in r²SCAN. Beside an H, those must also match the metals that hold the electrons in our DFT code. If that leaves no O or no metal, the most changed one is added, which is that within 4 Å whose 1s level the defect moves most, up or down. In, Ga and Zn count as bonded to O within 2.65, 2.35 and 2.5 Å, and to H within 2.45, 2.2 and 2.25, and H to O within 1.3. Against PySCF's r²SCAN with all electrons in 11 small molecules, the gradients at In, Ga and Zn were on average 10 to 12% too small with the usual potentials, and 2 to 4% with semicore ones, which free the next s and p shells. With either they were about 4% too small at O, and 3% too large at H. In four cells of amorphous InGaZnO₄, semicore potentials raised In's by 10%, Ga's by 9% and Zn's by 4%. No value here is corrected for that. In five defects' cells with the usual potentials, a cutoff of 600 eV or four k-points moved an element's in r²SCAN by under 1% on average. No larger cell was tried, and no second code has repeated a film. Against seven measured couplings of Zn, Ga and O in crystalline oxides and hydroxides, r²SCAN's median miss was 20%, which misses our bar of 15%, LAK's 20% and HSE06's 18%. r²SCAN's were 20 to 26% too small at three Ga, 43% at the one Zn, and up to 17% too large at three O. With semicore potentials, which we tried afterwards, its median miss was 18%. We found none at In or H, or in a film."], "members": [{"member": "cell 3, site 72, In 15 (4 O and 1 H)", "note": "Its form is shallow in r²SCAN, and may ionise in a larger cell. Its form lies over another that a wider search found at its site. Its form is of a sort that in HSE06 is almost never as stable as charge +1, except in Ga-rich films with no In.", "r²SCAN": 313.0, "LAK": 310.0, "HSE06": 325.0}, {"member": "cell 4, site 88, In 20 (5 O and 1 H)", "note": "Its form is shallow in r²SCAN, and may ionise in a larger cell. Its form lies over another that a wider search found at its site. Its form is of a sort that in HSE06 is almost never as stable as charge +1, except in Ga-rich films with no In.", "r²SCAN": 285.0, "LAK": 284.0, "HSE06": 301.0}, {"member": "cell 5, site 127, In 17 (5 O and 1 H)", "note": "Its form lies over another that a wider search found at its site. Its form is of a sort that in HSE06 is almost never as stable as charge +1, except in Ga-rich films with no In.", "r²SCAN": 326.0, "LAK": 325.0, "HSE06": 340.0}, {"member": "cell 6, site 148, In 13 (5 O and 1 H)", "note": "Its form is of a sort that in HSE06 is almost never as stable as charge +1, except in Ga-rich films with no In.", "r²SCAN": 355.0, "LAK": 353.0, "HSE06": 371.0}, {"member": "cell 7, site 105, In 9 (5 O and 1 H)", "note": "Its form is shallow in r²SCAN, and may ionise in a larger cell. Its form lies over another that a wider search found at its site. Its form is of a sort that in HSE06 is almost never as stable as charge +1, except in Ga-rich films with no In.", "r²SCAN": 239.0, "LAK": 237.0, "HSE06": 248.0}, {"member": "cell 8, site 166, In 16 (5 O and 1 H)", "note": "Its form is of a sort that in HSE06 is almost never as stable as charge +1, except in Ga-rich films with no In.", "r²SCAN": 169.0, "LAK": 169.0, "HSE06": 174.0}], "agreement": {"margin": 2.0, "all methods": {"on_each_member's_sign": {"agree": 6, "disagree": 0}, "on_each_pair's_order": {"agree": 15, "disagree": 0}}, "LAK against r²SCAN": {"on_each_member's_sign": {"agree": 6, "disagree": 0}, "on_each_pair's_order": {"agree": 15, "disagree": 0}, "mean_difference": -1.5, "mean_absolute_difference_as_percent_of_the_mean_size": 0.5, "mean_absolute_difference_in_changes_between_members_as_percent_of_their_mean_size": 1.6}, "HSE06 against r²SCAN": {"on_each_member's_sign": {"agree": 6, "disagree": 0}, "on_each_pair's_order": {"agree": 15, "disagree": 0}, "mean_difference": 12.0, "mean_absolute_difference_as_percent_of_the_mean_size": 4.3, "mean_absolute_difference_in_changes_between_members_as_percent_of_their_mean_size": 6.4}}}]}